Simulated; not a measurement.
{"series": "Added H atoms in amorphous In–Ga–Zn oxides in which Zn is 2/3 of the cations", "what_changes": "how much of the rest is Ga, in place of In, and the rate of cooling where the members' names differ in it", "about": "These values are gathered from the members' own records, and the series may have further members that aren't given here. A pair of members is compared in the methods that have both. The methods disagree on it if two put it in opposite orders, each by more than any stated margin, and it's otherwise too close to tell if one is within that margin. Signs are counted likewise. A percentage is null where the mean size is within the margin. Agreement between methods doesn't show that they're right.", "quantities": [{"quantity": "the share of sites that aren't at charge +1 with the Fermi level at the conduction edge, before any hop, in %", "methods_and_checks": ["Plane-wave PAW DFT, in periodic amorphous cells of about 72 metal atoms that a learned potential quenched and r²SCAN relaxed. r²SCAN found the structures, and the hybrids are single points there. DD-PBE0 has 1/ε∞ of exact exchange, and HISS is a double range-separated hybrid. \"HSE06, relaxed\" is no single point, but has each structure converged again in HSE06. At each charge DFT relaxed starting structures about the site, and for a full shell that stayed there a learned potential proposed more. The lowest form at the site was taken, which needn't be the lowest in the cell. Where hops were searched, it then settled, step by step, into any lower minimum that it reaches with its electrons kept, either over less than 0.2 eV or, if that minimum is no hop away, by a way no higher than its lowest hop. Values are for the settled form unless they say otherwise. H was searched throughout one sphere, of radius 3.5 Å about an O, so its forms lie at different places. At +1 it's a hydroxyl. At −1 it was searched as H⁻ on metal, and separately as a hydroxyl beside two electrons that metals trap within 4.2 Å of the H, and a level takes the lower of those in each method unless it says otherwise. That second search mostly began by drawing two metals together as the O between them made way. It had no learned potential, hops or settling, so how fast its form arises is unknown, and charge 0 wasn't started from it. A formation energy has the Fermi level at the conduction edge, counts O from ½O₂ and H from ½H₂ at rest, and has Kumagai and Oba's correction for a charge's images. A level (q/q′) is the Fermi level at which those charges tie. Levels are counted from the same method's conduction edge in the perfect cell, with its atoms at rest, so a negative one is in the gap and a positive one in the band. A site that traps nothing in r²SCAN counts as a donor in the hybrids too, in which no search was made. From each method's conduction edge, 29 levels lay on average 0.57 eV higher in r²SCAN than in the RPA with G₀W₀'s edge, and 0.40 higher in HSE06 (19 and 14% of G₀W₀'s gap). DD-PBE0's and HISS's differed from the RPA's by 2 and 5% of it (root mean squares), though their gaps are 17% wider. In a larger sample r²SCAN's offset from the RPA was about 60% greater in Ga₂O₃ than in In-rich films, and HSE06's 35% (from seven and eight levels), so both probably understate a fall in levels with Ga. Shallow forms may ionise in a larger cell, and are commonest in films with little Ga. We found no measured thermodynamic level or formation energy of this defect in an amorphous film, so those and their trends with composition are unchecked. r²SCAN and HSE06 make H a shallow donor in crystalline ZnO, In₂O₃ and β-Ga₂O₃, as H or muonium is observed to be, while DD-PBE0 and HISS put its (+1/−1) level 0.3 eV under β-Ga₂O₃'s conduction edge. In dense amorphous InGaZnO₄ each method makes the lowest H⁺ stabler than the lowest H⁻ up to the conduction edge, in all eight cells, and in HSE06 no neutral atom was stable at any of 58 sites, as measured carriers and muons imply. A hydroxyl beside two trapped electrons, which was searched after that check, is stabler than the cell's lowest H⁺ at the edge in one of them in DD-PBE0 and HISS, and in none in r²SCAN or HSE06. With no bar set, H⁻'s filled level there (at the 50 or so sites where it stood out from the valence band) was on average 27% shallower in HSE06 than a measured state that grows with H but may be OH's, and 3 to 6% deeper in HISS and DD-PBE0. Five of hydrogen's harmonic wavenumbers in crystalline ZnO and In₂O₃ were 5.3% from measured ones in r²SCAN (root mean square, with the stretches' anharmonicity taken out), which just misses our bar of 5%. HSE06's gap of amorphous InGaZnO₄ is 21% under measured ones, and DD-PBE0's and HISS's are 8 to 9% over."], "members": [{"member": "In:Ga:Zn = 1:0:2, cooled at 10 K/ps", "note": "Of 28 sites.", "r²SCAN": 0.0, "HSE06": 0.0, "DD-PBE0": 0.0, "HISS": 0.0}, {"member": "In:Ga:Zn = 1:1:4, cooled at 10 K/ps", "note": "Of 24 sites.", "r²SCAN": 0.0, "HSE06": 4.0, "DD-PBE0": 12.0, "HISS": 12.0}, {"member": "In:Ga:Zn = 0:1:2, cooled at 30 K/ps", "note": "Of 28 sites.", "r²SCAN": 0.0, "HSE06": 0.0, "DD-PBE0": 82.0, "HISS": 36.0}], "agreement": {"margin": 14.0, "all methods": {"on_each_member's_sign": {"agree": 0, "disagree": 0, "too_close_to_tell": 3}, "on_each_pair's_order": {"agree": 0, "disagree": 0, "too_close_to_tell": 3}}, "HSE06 against r²SCAN": {"on_each_member's_sign": {"agree": 0, "disagree": 0, "too_close_to_tell": 3}, "on_each_pair's_order": {"agree": 0, "disagree": 0, "too_close_to_tell": 3}, "mean_difference": 1.33, "mean_absolute_difference_as_percent_of_the_mean_size": null, "mean_absolute_difference_in_changes_between_members_as_percent_of_their_mean_size": null}, "DD-PBE0 against r²SCAN": {"on_each_member's_sign": {"agree": 0, "disagree": 0, "too_close_to_tell": 3}, "on_each_pair's_order": {"agree": 0, "disagree": 0, "too_close_to_tell": 3}, "mean_difference": 31.3, "mean_absolute_difference_as_percent_of_the_mean_size": null, "mean_absolute_difference_in_changes_between_members_as_percent_of_their_mean_size": null}, "HISS against r²SCAN": {"on_each_member's_sign": {"agree": 0, "disagree": 0, "too_close_to_tell": 3}, "on_each_pair's_order": {"agree": 0, "disagree": 0, "too_close_to_tell": 3}, "mean_difference": 16.0, "mean_absolute_difference_as_percent_of_the_mean_size": null, "mean_absolute_difference_in_changes_between_members_as_percent_of_their_mean_size": null}}}, {"quantity": "the mean over sites of the level (+1/−1) from the conduction edge, in eV", "methods_and_checks": ["Plane-wave PAW DFT, in periodic amorphous cells of about 72 metal atoms that a learned potential quenched and r²SCAN relaxed. r²SCAN found the structures, and the hybrids are single points there. DD-PBE0 has 1/ε∞ of exact exchange, and HISS is a double range-separated hybrid. \"HSE06, relaxed\" is no single point, but has each structure converged again in HSE06. At each charge DFT relaxed starting structures about the site, and for a full shell that stayed there a learned potential proposed more. The lowest form at the site was taken, which needn't be the lowest in the cell. Where hops were searched, it then settled, step by step, into any lower minimum that it reaches with its electrons kept, either over less than 0.2 eV or, if that minimum is no hop away, by a way no higher than its lowest hop. Values are for the settled form unless they say otherwise. H was searched throughout one sphere, of radius 3.5 Å about an O, so its forms lie at different places. At +1 it's a hydroxyl. At −1 it was searched as H⁻ on metal, and separately as a hydroxyl beside two electrons that metals trap within 4.2 Å of the H, and a level takes the lower of those in each method unless it says otherwise. That second search mostly began by drawing two metals together as the O between them made way. It had no learned potential, hops or settling, so how fast its form arises is unknown, and charge 0 wasn't started from it. A formation energy has the Fermi level at the conduction edge, counts O from ½O₂ and H from ½H₂ at rest, and has Kumagai and Oba's correction for a charge's images. A level (q/q′) is the Fermi level at which those charges tie. Levels are counted from the same method's conduction edge in the perfect cell, with its atoms at rest, so a negative one is in the gap and a positive one in the band. A site that has no such form, as one that traps nothing, has no value. Two sites of a cell that give the same values, as where they lead to one form, count once. The methods share their sites, so they can agree on a difference that is only the sites' scatter, and the margin is only about one standard error of a difference. From each method's conduction edge, 29 levels lay on average 0.57 eV higher in r²SCAN than in the RPA with G₀W₀'s edge, and 0.40 higher in HSE06 (19 and 14% of G₀W₀'s gap). DD-PBE0's and HISS's differed from the RPA's by 2 and 5% of it (root mean squares), though their gaps are 17% wider. In a larger sample r²SCAN's offset from the RPA was about 60% greater in Ga₂O₃ than in In-rich films, and HSE06's 35% (from seven and eight levels), so both probably understate a fall in levels with Ga. Shallow forms may ionise in a larger cell, and are commonest in films with little Ga. We found no measured thermodynamic level or formation energy of this defect in an amorphous film, so those and their trends with composition are unchecked. r²SCAN and HSE06 make H a shallow donor in crystalline ZnO, In₂O₃ and β-Ga₂O₃, as H or muonium is observed to be, while DD-PBE0 and HISS put its (+1/−1) level 0.3 eV under β-Ga₂O₃'s conduction edge. In dense amorphous InGaZnO₄ each method makes the lowest H⁺ stabler than the lowest H⁻ up to the conduction edge, in all eight cells, and in HSE06 no neutral atom was stable at any of 58 sites, as measured carriers and muons imply. A hydroxyl beside two trapped electrons, which was searched after that check, is stabler than the cell's lowest H⁺ at the edge in one of them in DD-PBE0 and HISS, and in none in r²SCAN or HSE06. With no bar set, H⁻'s filled level there (at the 50 or so sites where it stood out from the valence band) was on average 27% shallower in HSE06 than a measured state that grows with H but may be OH's, and 3 to 6% deeper in HISS and DD-PBE0. Five of hydrogen's harmonic wavenumbers in crystalline ZnO and In₂O₃ were 5.3% from measured ones in r²SCAN (root mean square, with the stretches' anharmonicity taken out), which just misses our bar of 5%. HSE06's gap of amorphous InGaZnO₄ is 21% under measured ones, and DD-PBE0's and HISS's are 8 to 9% over."], "members": [{"member": "In:Ga:Zn = 1:0:2, cooled at 10 K/ps", "note": "Over 25 of 28 sites, with a standard error of about 0.04. At 11 of those 25 sites it rests on a form that is shallow in r²SCAN, with a filled level over the conduction edge or within 0.3 eV of it, and half or more of such forms ionised in a larger cell.", "r²SCAN": 1.1, "HSE06": 0.92, "DD-PBE0": 0.63, "HISS": 0.61, "HSE06, relaxed": 0.89}, {"member": "In:Ga:Zn = 1:1:4, cooled at 10 K/ps", "note": "Over 24 of 24 sites, with a standard error of about 0.04. At 14 of those 24 sites it rests on a form that is shallow in r²SCAN, with a filled level over the conduction edge or within 0.3 eV of it, and half or more of such forms ionised in a larger cell.", "r²SCAN": 0.81, "HSE06": 0.6, "DD-PBE0": 0.22, "HISS": 0.29, "HSE06, relaxed": 0.57}, {"member": "In:Ga:Zn = 0:1:2, cooled at 30 K/ps", "note": "Over 27 of 28 sites, with a standard error of about 0.03. At 4 of those 27 sites it rests on a form that is shallow in r²SCAN, with a filled level over the conduction edge or within 0.3 eV of it, and half or more of such forms ionised in a larger cell.", "r²SCAN": 0.55, "HSE06": 0.33, "DD-PBE0": -0.15, "HISS": 0.03, "HSE06, relaxed": 0.31}], "agreement": {"margin": 0.06, "all methods": {"on_each_member's_sign": {"agree": 2, "disagree": 1}, "on_each_pair's_order": {"agree": 3, "disagree": 0}}, "HSE06 against r²SCAN": {"on_each_member's_sign": {"agree": 3, "disagree": 0}, "on_each_pair's_order": {"agree": 3, "disagree": 0}, "mean_difference": -0.203, "mean_absolute_difference_as_percent_of_the_mean_size": 24.8, "mean_absolute_difference_in_changes_between_members_as_percent_of_their_mean_size": 7.3}, "DD-PBE0 against r²SCAN": {"on_each_member's_sign": {"agree": 2, "disagree": 1}, "on_each_pair's_order": {"agree": 3, "disagree": 0}, "mean_difference": -0.587, "mean_absolute_difference_as_percent_of_the_mean_size": 71.5, "mean_absolute_difference_in_changes_between_members_as_percent_of_their_mean_size": 41.8}, "HISS against r²SCAN": {"on_each_member's_sign": {"agree": 2, "disagree": 0, "too_close_to_tell": 1}, "on_each_pair's_order": {"agree": 3, "disagree": 0}, "mean_difference": -0.51, "mean_absolute_difference_as_percent_of_the_mean_size": 62.2, "mean_absolute_difference_in_changes_between_members_as_percent_of_their_mean_size": 5.5}, "HSE06, relaxed against r²SCAN": {"on_each_member's_sign": {"agree": 3, "disagree": 0}, "on_each_pair's_order": {"agree": 3, "disagree": 0}, "mean_difference": -0.23, "mean_absolute_difference_as_percent_of_the_mean_size": 28.0, "mean_absolute_difference_in_changes_between_members_as_percent_of_their_mean_size": 5.5}}}, {"quantity": "the mean over sites of the level (+1/−1) from the conduction edge once each charge has made the most downhill of its lowest few hops, if any, in eV", "methods_and_checks": ["Plane-wave PAW DFT, in periodic amorphous cells of about 72 metal atoms that a learned potential quenched and r²SCAN relaxed. r²SCAN found the structures, and the hybrids are single points there. DD-PBE0 has 1/ε∞ of exact exchange, and HISS is a double range-separated hybrid. \"HSE06, relaxed\" is no single point, but has each structure converged again in HSE06. At each charge DFT relaxed starting structures about the site, and for a full shell that stayed there a learned potential proposed more. The lowest form at the site was taken, which needn't be the lowest in the cell. Where hops were searched, it then settled, step by step, into any lower minimum that it reaches with its electrons kept, either over less than 0.2 eV or, if that minimum is no hop away, by a way no higher than its lowest hop. Values are for the settled form unless they say otherwise. H was searched throughout one sphere, of radius 3.5 Å about an O, so its forms lie at different places. At +1 it's a hydroxyl. At −1 it was searched as H⁻ on metal, and separately as a hydroxyl beside two electrons that metals trap within 4.2 Å of the H, and a level takes the lower of those in each method unless it says otherwise. That second search mostly began by drawing two metals together as the O between them made way. It had no learned potential, hops or settling, so how fast its form arises is unknown, and charge 0 wasn't started from it. A formation energy has the Fermi level at the conduction edge, counts O from ½O₂ and H from ½H₂ at rest, and has Kumagai and Oba's correction for a charge's images. A level (q/q′) is the Fermi level at which those charges tie. Levels are counted from the same method's conduction edge in the perfect cell, with its atoms at rest, so a negative one is in the gap and a positive one in the band. A site that has no such form, as one that traps nothing, has no value. Two sites of a cell that give the same values, as where they lead to one form, count once. The methods share their sites, so they can agree on a difference that is only the sites' scatter, and the margin is only about one standard error of a difference. From each method's conduction edge, 29 levels lay on average 0.57 eV higher in r²SCAN than in the RPA with G₀W₀'s edge, and 0.40 higher in HSE06 (19 and 14% of G₀W₀'s gap). DD-PBE0's and HISS's differed from the RPA's by 2 and 5% of it (root mean squares), though their gaps are 17% wider. In a larger sample r²SCAN's offset from the RPA was about 60% greater in Ga₂O₃ than in In-rich films, and HSE06's 35% (from seven and eight levels), so both probably understate a fall in levels with Ga. Shallow forms may ionise in a larger cell, and are commonest in films with little Ga. We found no measured thermodynamic level or formation energy of this defect in an amorphous film, so those and their trends with composition are unchecked. r²SCAN and HSE06 make H a shallow donor in crystalline ZnO, In₂O₃ and β-Ga₂O₃, as H or muonium is observed to be, while DD-PBE0 and HISS put its (+1/−1) level 0.3 eV under β-Ga₂O₃'s conduction edge. In dense amorphous InGaZnO₄ each method makes the lowest H⁺ stabler than the lowest H⁻ up to the conduction edge, in all eight cells, and in HSE06 no neutral atom was stable at any of 58 sites, as measured carriers and muons imply. A hydroxyl beside two trapped electrons, which was searched after that check, is stabler than the cell's lowest H⁺ at the edge in one of them in DD-PBE0 and HISS, and in none in r²SCAN or HSE06. With no bar set, H⁻'s filled level there (at the 50 or so sites where it stood out from the valence band) was on average 27% shallower in HSE06 than a measured state that grows with H but may be OH's, and 3 to 6% deeper in HISS and DD-PBE0. Five of hydrogen's harmonic wavenumbers in crystalline ZnO and In₂O₃ were 5.3% from measured ones in r²SCAN (root mean square, with the stretches' anharmonicity taken out), which just misses our bar of 5%. HSE06's gap of amorphous InGaZnO₄ is 21% under measured ones, and DD-PBE0's and HISS's are 8 to 9% over."], "members": [{"member": "In:Ga:Zn = 1:0:2, cooled at 10 K/ps", "note": "Over 24 of 28 sites, with a standard error of about 0.04. At 11 of those 24 sites it rests on a form that is shallow in r²SCAN, with a filled level over the conduction edge or within 0.3 eV of it, and half or more of such forms ionised in a larger cell.", "r²SCAN": 1.09, "HSE06": 0.92, "DD-PBE0": 0.62, "HISS": 0.61, "HSE06, relaxed": 0.88}, {"member": "In:Ga:Zn = 1:1:4, cooled at 10 K/ps", "note": "Over 23 of 24 sites, with a standard error of about 0.05. At 13 of those 23 sites it rests on a form that is shallow in r²SCAN, with a filled level over the conduction edge or within 0.3 eV of it, and half or more of such forms ionised in a larger cell.", "r²SCAN": 0.82, "HSE06": 0.61, "DD-PBE0": 0.23, "HISS": 0.29, "HSE06, relaxed": 0.58}, {"member": "In:Ga:Zn = 0:1:2, cooled at 30 K/ps", "note": "Over 27 of 28 sites, with a standard error of about 0.03. At 4 of those 27 sites it rests on a form that is shallow in r²SCAN, with a filled level over the conduction edge or within 0.3 eV of it, and half or more of such forms ionised in a larger cell.", "r²SCAN": 0.55, "HSE06": 0.33, "DD-PBE0": -0.15, "HISS": 0.03, "HSE06, relaxed": 0.31}], "agreement": {"margin": 0.07, "all methods": {"on_each_member's_sign": {"agree": 2, "disagree": 1}, "on_each_pair's_order": {"agree": 3, "disagree": 0}}, "HSE06 against r²SCAN": {"on_each_member's_sign": {"agree": 3, "disagree": 0}, "on_each_pair's_order": {"agree": 3, "disagree": 0}, "mean_difference": -0.2, "mean_absolute_difference_as_percent_of_the_mean_size": 24.4, "mean_absolute_difference_in_changes_between_members_as_percent_of_their_mean_size": 9.3}, "DD-PBE0 against r²SCAN": {"on_each_member's_sign": {"agree": 2, "disagree": 1}, "on_each_pair's_order": {"agree": 3, "disagree": 0}, "mean_difference": -0.587, "mean_absolute_difference_as_percent_of_the_mean_size": 71.5, "mean_absolute_difference_in_changes_between_members_as_percent_of_their_mean_size": 42.6}, "HISS against r²SCAN": {"on_each_member's_sign": {"agree": 2, "disagree": 0, "too_close_to_tell": 1}, "on_each_pair's_order": {"agree": 3, "disagree": 0}, "mean_difference": -0.51, "mean_absolute_difference_as_percent_of_the_mean_size": 62.2, "mean_absolute_difference_in_changes_between_members_as_percent_of_their_mean_size": 9.3}, "HSE06, relaxed against r²SCAN": {"on_each_member's_sign": {"agree": 3, "disagree": 0}, "on_each_pair's_order": {"agree": 3, "disagree": 0}, "mean_difference": -0.23, "mean_absolute_difference_as_percent_of_the_mean_size": 28.0, "mean_absolute_difference_in_changes_between_members_as_percent_of_their_mean_size": 5.6}}}, {"quantity": "the mean over sites of the formation energy at charge +1, in eV", "methods_and_checks": ["Plane-wave PAW DFT, in periodic amorphous cells of about 72 metal atoms that a learned potential quenched and r²SCAN relaxed. r²SCAN found the structures, and the hybrids are single points there. DD-PBE0 has 1/ε∞ of exact exchange, and HISS is a double range-separated hybrid. \"HSE06, relaxed\" is no single point, but has each structure converged again in HSE06. At each charge DFT relaxed starting structures about the site, and for a full shell that stayed there a learned potential proposed more. The lowest form at the site was taken, which needn't be the lowest in the cell. Where hops were searched, it then settled, step by step, into any lower minimum that it reaches with its electrons kept, either over less than 0.2 eV or, if that minimum is no hop away, by a way no higher than its lowest hop. Values are for the settled form unless they say otherwise. H was searched throughout one sphere, of radius 3.5 Å about an O, so its forms lie at different places. At +1 it's a hydroxyl. At −1 it was searched as H⁻ on metal, and separately as a hydroxyl beside two electrons that metals trap within 4.2 Å of the H, and a level takes the lower of those in each method unless it says otherwise. That second search mostly began by drawing two metals together as the O between them made way. It had no learned potential, hops or settling, so how fast its form arises is unknown, and charge 0 wasn't started from it. A formation energy has the Fermi level at the conduction edge, counts O from ½O₂ and H from ½H₂ at rest, and has Kumagai and Oba's correction for a charge's images. A level (q/q′) is the Fermi level at which those charges tie. Levels are counted from the same method's conduction edge in the perfect cell, with its atoms at rest, so a negative one is in the gap and a positive one in the band. A site that has no such form, as one that traps nothing, has no value. Two sites of a cell that give the same values, as where they lead to one form, count once. The methods share their sites, so they can agree on a difference that is only the sites' scatter, and the margin is only about one standard error of a difference. From each method's conduction edge, 29 levels lay on average 0.57 eV higher in r²SCAN than in the RPA with G₀W₀'s edge, and 0.40 higher in HSE06 (19 and 14% of G₀W₀'s gap). DD-PBE0's and HISS's differed from the RPA's by 2 and 5% of it (root mean squares), though their gaps are 17% wider. In a larger sample r²SCAN's offset from the RPA was about 60% greater in Ga₂O₃ than in In-rich films, and HSE06's 35% (from seven and eight levels), so both probably understate a fall in levels with Ga. Shallow forms may ionise in a larger cell, and are commonest in films with little Ga. We found no measured thermodynamic level or formation energy of this defect in an amorphous film, so those and their trends with composition are unchecked. r²SCAN and HSE06 make H a shallow donor in crystalline ZnO, In₂O₃ and β-Ga₂O₃, as H or muonium is observed to be, while DD-PBE0 and HISS put its (+1/−1) level 0.3 eV under β-Ga₂O₃'s conduction edge. In dense amorphous InGaZnO₄ each method makes the lowest H⁺ stabler than the lowest H⁻ up to the conduction edge, in all eight cells, and in HSE06 no neutral atom was stable at any of 58 sites, as measured carriers and muons imply. A hydroxyl beside two trapped electrons, which was searched after that check, is stabler than the cell's lowest H⁺ at the edge in one of them in DD-PBE0 and HISS, and in none in r²SCAN or HSE06. With no bar set, H⁻'s filled level there (at the 50 or so sites where it stood out from the valence band) was on average 27% shallower in HSE06 than a measured state that grows with H but may be OH's, and 3 to 6% deeper in HISS and DD-PBE0. Five of hydrogen's harmonic wavenumbers in crystalline ZnO and In₂O₃ were 5.3% from measured ones in r²SCAN (root mean square, with the stretches' anharmonicity taken out), which just misses our bar of 5%. HSE06's gap of amorphous InGaZnO₄ is 21% under measured ones, and DD-PBE0's and HISS's are 8 to 9% over."], "members": [{"member": "In:Ga:Zn = 1:0:2, cooled at 10 K/ps", "note": "Over 25 of 28 sites, with a standard error of about 0.05.", "r²SCAN": -1.16, "HSE06": -1.01, "DD-PBE0": -0.71, "HISS": -0.73, "HSE06, relaxed": -0.97}, {"member": "In:Ga:Zn = 1:1:4, cooled at 10 K/ps", "note": "Over 22 of 24 sites, with a standard error of about 0.05.", "r²SCAN": -0.86, "HSE06": -0.65, "DD-PBE0": -0.28, "HISS": -0.33, "HSE06, relaxed": -0.63}, {"member": "In:Ga:Zn = 0:1:2, cooled at 30 K/ps", "note": "Over 27 of 28 sites, with a standard error of about 0.05.", "r²SCAN": -0.58, "HSE06": -0.33, "DD-PBE0": 0.16, "HISS": 0.0, "HSE06, relaxed": -0.31}], "agreement": {"margin": 0.07, "all methods": {"on_each_member's_sign": {"agree": 2, "disagree": 1}, "on_each_pair's_order": {"agree": 3, "disagree": 0}}, "HSE06 against r²SCAN": {"on_each_member's_sign": {"agree": 3, "disagree": 0}, "on_each_pair's_order": {"agree": 3, "disagree": 0}, "mean_difference": 0.203, "mean_absolute_difference_as_percent_of_the_mean_size": 23.5, "mean_absolute_difference_in_changes_between_members_as_percent_of_their_mean_size": 17.2}, "DD-PBE0 against r²SCAN": {"on_each_member's_sign": {"agree": 2, "disagree": 1}, "on_each_pair's_order": {"agree": 3, "disagree": 0}, "mean_difference": 0.59, "mean_absolute_difference_as_percent_of_the_mean_size": 68.1, "mean_absolute_difference_in_changes_between_members_as_percent_of_their_mean_size": 50.0}, "HISS against r²SCAN": {"on_each_member's_sign": {"agree": 2, "disagree": 0, "too_close_to_tell": 1}, "on_each_pair's_order": {"agree": 3, "disagree": 0}, "mean_difference": 0.513, "mean_absolute_difference_as_percent_of_the_mean_size": 59.2, "mean_absolute_difference_in_changes_between_members_as_percent_of_their_mean_size": 25.9}, "HSE06, relaxed against r²SCAN": {"on_each_member's_sign": {"agree": 3, "disagree": 0}, "on_each_pair's_order": {"agree": 3, "disagree": 0}, "mean_difference": 0.23, "mean_absolute_difference_as_percent_of_the_mean_size": 26.5, "mean_absolute_difference_in_changes_between_members_as_percent_of_their_mean_size": 13.8}}}, {"quantity": "the mean over sites of the formation energy at charge −1, in eV", "methods_and_checks": ["Plane-wave PAW DFT, in periodic amorphous cells of about 72 metal atoms that a learned potential quenched and r²SCAN relaxed. r²SCAN found the structures, and the hybrids are single points there. DD-PBE0 has 1/ε∞ of exact exchange, and HISS is a double range-separated hybrid. \"HSE06, relaxed\" is no single point, but has each structure converged again in HSE06. At each charge DFT relaxed starting structures about the site, and for a full shell that stayed there a learned potential proposed more. The lowest form at the site was taken, which needn't be the lowest in the cell. Where hops were searched, it then settled, step by step, into any lower minimum that it reaches with its electrons kept, either over less than 0.2 eV or, if that minimum is no hop away, by a way no higher than its lowest hop. Values are for the settled form unless they say otherwise. H was searched throughout one sphere, of radius 3.5 Å about an O, so its forms lie at different places. At +1 it's a hydroxyl. At −1 it was searched as H⁻ on metal, and separately as a hydroxyl beside two electrons that metals trap within 4.2 Å of the H, and a level takes the lower of those in each method unless it says otherwise. That second search mostly began by drawing two metals together as the O between them made way. It had no learned potential, hops or settling, so how fast its form arises is unknown, and charge 0 wasn't started from it. A formation energy has the Fermi level at the conduction edge, counts O from ½O₂ and H from ½H₂ at rest, and has Kumagai and Oba's correction for a charge's images. A level (q/q′) is the Fermi level at which those charges tie. Levels are counted from the same method's conduction edge in the perfect cell, with its atoms at rest, so a negative one is in the gap and a positive one in the band. A site that has no such form, as one that traps nothing, has no value. Two sites of a cell that give the same values, as where they lead to one form, count once. The methods share their sites, so they can agree on a difference that is only the sites' scatter, and the margin is only about one standard error of a difference. From each method's conduction edge, 29 levels lay on average 0.57 eV higher in r²SCAN than in the RPA with G₀W₀'s edge, and 0.40 higher in HSE06 (19 and 14% of G₀W₀'s gap). DD-PBE0's and HISS's differed from the RPA's by 2 and 5% of it (root mean squares), though their gaps are 17% wider. In a larger sample r²SCAN's offset from the RPA was about 60% greater in Ga₂O₃ than in In-rich films, and HSE06's 35% (from seven and eight levels), so both probably understate a fall in levels with Ga. Shallow forms may ionise in a larger cell, and are commonest in films with little Ga. We found no measured thermodynamic level or formation energy of this defect in an amorphous film, so those and their trends with composition are unchecked. r²SCAN and HSE06 make H a shallow donor in crystalline ZnO, In₂O₃ and β-Ga₂O₃, as H or muonium is observed to be, while DD-PBE0 and HISS put its (+1/−1) level 0.3 eV under β-Ga₂O₃'s conduction edge. In dense amorphous InGaZnO₄ each method makes the lowest H⁺ stabler than the lowest H⁻ up to the conduction edge, in all eight cells, and in HSE06 no neutral atom was stable at any of 58 sites, as measured carriers and muons imply. A hydroxyl beside two trapped electrons, which was searched after that check, is stabler than the cell's lowest H⁺ at the edge in one of them in DD-PBE0 and HISS, and in none in r²SCAN or HSE06. With no bar set, H⁻'s filled level there (at the 50 or so sites where it stood out from the valence band) was on average 27% shallower in HSE06 than a measured state that grows with H but may be OH's, and 3 to 6% deeper in HISS and DD-PBE0. Five of hydrogen's harmonic wavenumbers in crystalline ZnO and In₂O₃ were 5.3% from measured ones in r²SCAN (root mean square, with the stretches' anharmonicity taken out), which just misses our bar of 5%. HSE06's gap of amorphous InGaZnO₄ is 21% under measured ones, and DD-PBE0's and HISS's are 8 to 9% over."], "members": [{"member": "In:Ga:Zn = 1:0:2, cooled at 10 K/ps", "note": "Over 26 of 28 sites, with a standard error of about 0.08. At 11 of those 26 sites it rests on a form that is shallow in r²SCAN, with a filled level over the conduction edge or within 0.3 eV of it, and half or more of such forms ionised in a larger cell.", "r²SCAN": 1.0, "HSE06": 0.81, "DD-PBE0": 0.51, "HISS": 0.47, "HSE06, relaxed": 0.77}, {"member": "In:Ga:Zn = 1:1:4, cooled at 10 K/ps", "note": "Over 23 of 24 sites, with a standard error of about 0.09. At 14 of those 23 sites it rests on a form that is shallow in r²SCAN, with a filled level over the conduction edge or within 0.3 eV of it, and half or more of such forms ionised in a larger cell.", "r²SCAN": 0.78, "HSE06": 0.56, "DD-PBE0": 0.18, "HISS": 0.26, "HSE06, relaxed": 0.53}, {"member": "In:Ga:Zn = 0:1:2, cooled at 30 K/ps", "note": "Over 27 of 28 sites, with a standard error of about 0.05. At 4 of those 27 sites it rests on a form that is shallow in r²SCAN, with a filled level over the conduction edge or within 0.3 eV of it, and half or more of such forms ionised in a larger cell.", "r²SCAN": 0.53, "HSE06": 0.34, "DD-PBE0": -0.14, "HISS": 0.06, "HSE06, relaxed": 0.32}], "agreement": {"margin": 0.13, "all methods": {"on_each_member's_sign": {"agree": 2, "disagree": 1}, "on_each_pair's_order": {"agree": 3, "disagree": 0}}, "HSE06 against r²SCAN": {"on_each_member's_sign": {"agree": 3, "disagree": 0}, "on_each_pair's_order": {"agree": 3, "disagree": 0}, "mean_difference": -0.2, "mean_absolute_difference_as_percent_of_the_mean_size": 26.0, "mean_absolute_difference_in_changes_between_members_as_percent_of_their_mean_size": 6.4}, "DD-PBE0 against r²SCAN": {"on_each_member's_sign": {"agree": 2, "disagree": 1}, "on_each_pair's_order": {"agree": 3, "disagree": 0}, "mean_difference": -0.587, "mean_absolute_difference_as_percent_of_the_mean_size": 76.2, "mean_absolute_difference_in_changes_between_members_as_percent_of_their_mean_size": 38.3}, "HISS against r²SCAN": {"on_each_member's_sign": {"agree": 2, "disagree": 0, "too_close_to_tell": 1}, "on_each_pair's_order": {"agree": 3, "disagree": 0}, "mean_difference": -0.507, "mean_absolute_difference_as_percent_of_the_mean_size": 65.8, "mean_absolute_difference_in_changes_between_members_as_percent_of_their_mean_size": 12.8}, "HSE06, relaxed against r²SCAN": {"on_each_member's_sign": {"agree": 3, "disagree": 0}, "on_each_pair's_order": {"agree": 3, "disagree": 0}, "mean_difference": -0.23, "mean_absolute_difference_as_percent_of_the_mean_size": 29.9, "mean_absolute_difference_in_changes_between_members_as_percent_of_their_mean_size": 8.5}}}, {"quantity": "the mean over sites of the highest filled Kohn–Sham level with over 8% on H, where that is near or over the valence edge, at charge −1, from the conduction edge, in eV", "methods_and_checks": ["Plane-wave PAW DFT, in periodic amorphous cells of about 72 metal atoms that a learned potential quenched and r²SCAN relaxed. r²SCAN found the structures, and the hybrids are single points there. DD-PBE0 has 1/ε∞ of exact exchange, and HISS is a double range-separated hybrid. \"HSE06, relaxed\" is no single point, but has each structure converged again in HSE06. At each charge DFT relaxed starting structures about the site, and for a full shell that stayed there a learned potential proposed more. The lowest form at the site was taken, which needn't be the lowest in the cell. Where hops were searched, it then settled, step by step, into any lower minimum that it reaches with its electrons kept, either over less than 0.2 eV or, if that minimum is no hop away, by a way no higher than its lowest hop. Values are for the settled form unless they say otherwise. H was searched throughout one sphere, of radius 3.5 Å about an O, so its forms lie at different places. At +1 it's a hydroxyl. At −1 it was searched as H⁻ on metal, and separately as a hydroxyl beside two electrons that metals trap within 4.2 Å of the H, and a level takes the lower of those in each method unless it says otherwise. That second search mostly began by drawing two metals together as the O between them made way. It had no learned potential, hops or settling, so how fast its form arises is unknown, and charge 0 wasn't started from it. A formation energy has the Fermi level at the conduction edge, counts O from ½O₂ and H from ½H₂ at rest, and has Kumagai and Oba's correction for a charge's images. A level (q/q′) is the Fermi level at which those charges tie. Levels are counted from the same method's conduction edge in the perfect cell, with its atoms at rest, so a negative one is in the gap and a positive one in the band. A site that has no such form, as one that traps nothing, has no value. Two sites of a cell that give the same values, as where they lead to one form, count once. The methods share their sites, so they can agree on a difference that is only the sites' scatter, and the margin is only about one standard error of a difference. From each method's conduction edge, 29 levels lay on average 0.57 eV higher in r²SCAN than in the RPA with G₀W₀'s edge, and 0.40 higher in HSE06 (19 and 14% of G₀W₀'s gap). DD-PBE0's and HISS's differed from the RPA's by 2 and 5% of it (root mean squares), though their gaps are 17% wider. In a larger sample r²SCAN's offset from the RPA was about 60% greater in Ga₂O₃ than in In-rich films, and HSE06's 35% (from seven and eight levels), so both probably understate a fall in levels with Ga. Shallow forms may ionise in a larger cell, and are commonest in films with little Ga. We found no measured thermodynamic level or formation energy of this defect in an amorphous film, so those and their trends with composition are unchecked. r²SCAN and HSE06 make H a shallow donor in crystalline ZnO, In₂O₃ and β-Ga₂O₃, as H or muonium is observed to be, while DD-PBE0 and HISS put its (+1/−1) level 0.3 eV under β-Ga₂O₃'s conduction edge. In dense amorphous InGaZnO₄ each method makes the lowest H⁺ stabler than the lowest H⁻ up to the conduction edge, in all eight cells, and in HSE06 no neutral atom was stable at any of 58 sites, as measured carriers and muons imply. A hydroxyl beside two trapped electrons, which was searched after that check, is stabler than the cell's lowest H⁺ at the edge in one of them in DD-PBE0 and HISS, and in none in r²SCAN or HSE06. With no bar set, H⁻'s filled level there (at the 50 or so sites where it stood out from the valence band) was on average 27% shallower in HSE06 than a measured state that grows with H but may be OH's, and 3 to 6% deeper in HISS and DD-PBE0. Five of hydrogen's harmonic wavenumbers in crystalline ZnO and In₂O₃ were 5.3% from measured ones in r²SCAN (root mean square, with the stretches' anharmonicity taken out), which just misses our bar of 5%. HSE06's gap of amorphous InGaZnO₄ is 21% under measured ones, and DD-PBE0's and HISS's are 8 to 9% over."], "members": [{"member": "In:Ga:Zn = 1:0:2, cooled at 10 K/ps", "note": "Over 23 of 28 sites, with a standard error of about 0.06. It leaves out any site whose level is buried in the valence band in one of these methods, and so may be too shallow. At 2 of those 23 sites it rests on a form that is shallow in r²SCAN, with a filled level over the conduction edge or within 0.3 eV of it, and half or more of such forms ionised in a larger cell.", "HSE06": -1.58, "DD-PBE0": -2.25, "HISS": -2.37, "HSE06, relaxed": -1.64}, {"member": "In:Ga:Zn = 1:1:4, cooled at 10 K/ps", "note": "Over 20 of 24 sites, with a standard error of about 0.05. It leaves out any site whose level is buried in the valence band in one of these methods, and so may be too shallow.", "HSE06": -1.98, "DD-PBE0": -2.87, "HISS": -2.78, "HSE06, relaxed": -2.01}, {"member": "In:Ga:Zn = 0:1:2, cooled at 30 K/ps", "note": "Over 19 of 28 sites, with a standard error of about 0.06. It leaves out any site whose level is buried in the valence band in one of these methods, and so may be too shallow.", "HSE06": -2.33, "DD-PBE0": -3.52, "HISS": -3.15, "HSE06, relaxed": -2.35}], "agreement": {"margin": 0.09, "all methods": {"on_each_member's_sign": {"agree": 3, "disagree": 0}, "on_each_pair's_order": {"agree": 3, "disagree": 0}}, "DD-PBE0 against HSE06": {"on_each_member's_sign": {"agree": 3, "disagree": 0}, "on_each_pair's_order": {"agree": 3, "disagree": 0}, "mean_difference": -0.917, "mean_absolute_difference_as_percent_of_the_mean_size": 46.7, "mean_absolute_difference_in_changes_between_members_as_percent_of_their_mean_size": 69.3}, "HISS against HSE06": {"on_each_member's_sign": {"agree": 3, "disagree": 0}, "on_each_pair's_order": {"agree": 3, "disagree": 0}, "mean_difference": -0.803, "mean_absolute_difference_as_percent_of_the_mean_size": 40.9, "mean_absolute_difference_in_changes_between_members_as_percent_of_their_mean_size": 4.0}, "HSE06, relaxed against HSE06": {"on_each_member's_sign": {"agree": 3, "disagree": 0}, "on_each_pair's_order": {"agree": 3, "disagree": 0}, "mean_difference": -0.0367, "mean_absolute_difference_as_percent_of_the_mean_size": 1.9, "mean_absolute_difference_in_changes_between_members_as_percent_of_their_mean_size": 5.3}}}, {"quantity": "the mean over sites of the trapped electrons' Kohn–Sham level, where it's the highest filled one, at charge −1, from the conduction edge, in eV", "methods_and_checks": ["Plane-wave PAW DFT, in periodic amorphous cells of about 72 metal atoms that a learned potential quenched and r²SCAN relaxed. r²SCAN found the structures, and the hybrids are single points there. DD-PBE0 has 1/ε∞ of exact exchange, and HISS is a double range-separated hybrid. \"HSE06, relaxed\" is no single point, but has each structure converged again in HSE06. At each charge DFT relaxed starting structures about the site, and for a full shell that stayed there a learned potential proposed more. The lowest form at the site was taken, which needn't be the lowest in the cell. Where hops were searched, it then settled, step by step, into any lower minimum that it reaches with its electrons kept, either over less than 0.2 eV or, if that minimum is no hop away, by a way no higher than its lowest hop. Values are for the settled form unless they say otherwise. H was searched throughout one sphere, of radius 3.5 Å about an O, so its forms lie at different places. At +1 it's a hydroxyl. At −1 it was searched as H⁻ on metal, and separately as a hydroxyl beside two electrons that metals trap within 4.2 Å of the H, and a level takes the lower of those in each method unless it says otherwise. That second search mostly began by drawing two metals together as the O between them made way. It had no learned potential, hops or settling, so how fast its form arises is unknown, and charge 0 wasn't started from it. A formation energy has the Fermi level at the conduction edge, counts O from ½O₂ and H from ½H₂ at rest, and has Kumagai and Oba's correction for a charge's images. A level (q/q′) is the Fermi level at which those charges tie. Levels are counted from the same method's conduction edge in the perfect cell, with its atoms at rest, so a negative one is in the gap and a positive one in the band. A site that has no such form, as one that traps nothing, has no value. Two sites of a cell that give the same values, as where they lead to one form, count once. The methods share their sites, so they can agree on a difference that is only the sites' scatter, and the margin is only about one standard error of a difference. From each method's conduction edge, 29 levels lay on average 0.57 eV higher in r²SCAN than in the RPA with G₀W₀'s edge, and 0.40 higher in HSE06 (19 and 14% of G₀W₀'s gap). DD-PBE0's and HISS's differed from the RPA's by 2 and 5% of it (root mean squares), though their gaps are 17% wider. In a larger sample r²SCAN's offset from the RPA was about 60% greater in Ga₂O₃ than in In-rich films, and HSE06's 35% (from seven and eight levels), so both probably understate a fall in levels with Ga. Shallow forms may ionise in a larger cell, and are commonest in films with little Ga. We found no measured thermodynamic level or formation energy of this defect in an amorphous film, so those and their trends with composition are unchecked. r²SCAN and HSE06 make H a shallow donor in crystalline ZnO, In₂O₃ and β-Ga₂O₃, as H or muonium is observed to be, while DD-PBE0 and HISS put its (+1/−1) level 0.3 eV under β-Ga₂O₃'s conduction edge. In dense amorphous InGaZnO₄ each method makes the lowest H⁺ stabler than the lowest H⁻ up to the conduction edge, in all eight cells, and in HSE06 no neutral atom was stable at any of 58 sites, as measured carriers and muons imply. A hydroxyl beside two trapped electrons, which was searched after that check, is stabler than the cell's lowest H⁺ at the edge in one of them in DD-PBE0 and HISS, and in none in r²SCAN or HSE06. With no bar set, H⁻'s filled level there (at the 50 or so sites where it stood out from the valence band) was on average 27% shallower in HSE06 than a measured state that grows with H but may be OH's, and 3 to 6% deeper in HISS and DD-PBE0. Five of hydrogen's harmonic wavenumbers in crystalline ZnO and In₂O₃ were 5.3% from measured ones in r²SCAN (root mean square, with the stretches' anharmonicity taken out), which just misses our bar of 5%. HSE06's gap of amorphous InGaZnO₄ is 21% under measured ones, and DD-PBE0's and HISS's are 8 to 9% over."], "members": [{"member": "In:Ga:Zn = 1:0:2, cooled at 10 K/ps", "note": "Over 26 of 28 sites, with a standard error of about 0.09. It leaves out any site whose level is buried in the valence band in one of these methods, and so may be too shallow. At 19 of those 26 sites it rests on a form that is shallow in r²SCAN, with a filled level over the conduction edge or within 0.3 eV of it, and half or more of such forms ionised in a larger cell.", "r²SCAN": -0.08, "HSE06": -0.62, "DD-PBE0": -1.26, "HISS": -1.08, "HSE06, relaxed": -0.75}, {"member": "In:Ga:Zn = 1:1:4, cooled at 10 K/ps", "note": "Over 22 of 24 sites, with a standard error of about 0.10. It leaves out any site whose level is buried in the valence band in one of these methods, and so may be too shallow. At 15 of those 22 sites it rests on a form that is shallow in r²SCAN, with a filled level over the conduction edge or within 0.3 eV of it, and half or more of such forms ionised in a larger cell.", "r²SCAN": -0.24, "HSE06": -0.85, "DD-PBE0": -1.66, "HISS": -1.33, "HSE06, relaxed": -0.93}, {"member": "In:Ga:Zn = 0:1:2, cooled at 30 K/ps", "note": "Over 27 of 28 sites, with a standard error of about 0.07. It leaves out any site whose level is buried in the valence band in one of these methods, and so may be too shallow. At 6 of those 27 sites it rests on a form that is shallow in r²SCAN, with a filled level over the conduction edge or within 0.3 eV of it, and half or more of such forms ionised in a larger cell.", "r²SCAN": -0.55, "HSE06": -1.23, "DD-PBE0": -2.28, "HISS": -1.75, "HSE06, relaxed": -1.25}], "agreement": {"margin": 0.15, "all methods": {"on_each_member's_sign": {"agree": 2, "disagree": 0, "too_close_to_tell": 1}, "on_each_pair's_order": {"agree": 3, "disagree": 0}}, "HSE06 against r²SCAN": {"on_each_member's_sign": {"agree": 2, "disagree": 0, "too_close_to_tell": 1}, "on_each_pair's_order": {"agree": 3, "disagree": 0}, "mean_difference": -0.61, "mean_absolute_difference_as_percent_of_the_mean_size": 210.3, "mean_absolute_difference_in_changes_between_members_as_percent_of_their_mean_size": 29.8}, "DD-PBE0 against r²SCAN": {"on_each_member's_sign": {"agree": 2, "disagree": 0, "too_close_to_tell": 1}, "on_each_pair's_order": {"agree": 3, "disagree": 0}, "mean_difference": -1.44, "mean_absolute_difference_as_percent_of_the_mean_size": 497.7, "mean_absolute_difference_in_changes_between_members_as_percent_of_their_mean_size": 117.0}, "HISS against r²SCAN": {"on_each_member's_sign": {"agree": 2, "disagree": 0, "too_close_to_tell": 1}, "on_each_pair's_order": {"agree": 3, "disagree": 0}, "mean_difference": -1.1, "mean_absolute_difference_as_percent_of_the_mean_size": 378.2, "mean_absolute_difference_in_changes_between_members_as_percent_of_their_mean_size": 42.6}, "HSE06, relaxed against r²SCAN": {"on_each_member's_sign": {"agree": 2, "disagree": 0, "too_close_to_tell": 1}, "on_each_pair's_order": {"agree": 3, "disagree": 0}, "mean_difference": -0.687, "mean_absolute_difference_as_percent_of_the_mean_size": 236.8, "mean_absolute_difference_in_changes_between_members_as_percent_of_their_mean_size": 6.4}}}, {"quantity": "the mean over sites of the level (+1/−1) from the conduction edge with H⁻ alone at −1, in eV", "methods_and_checks": ["Plane-wave PAW DFT, in periodic amorphous cells of about 72 metal atoms that a learned potential quenched and r²SCAN relaxed. r²SCAN found the structures, and the hybrids are single points there. DD-PBE0 has 1/ε∞ of exact exchange, and HISS is a double range-separated hybrid. \"HSE06, relaxed\" is no single point, but has each structure converged again in HSE06. At each charge DFT relaxed starting structures about the site, and for a full shell that stayed there a learned potential proposed more. The lowest form at the site was taken, which needn't be the lowest in the cell. Where hops were searched, it then settled, step by step, into any lower minimum that it reaches with its electrons kept, either over less than 0.2 eV or, if that minimum is no hop away, by a way no higher than its lowest hop. Values are for the settled form unless they say otherwise. H was searched throughout one sphere, of radius 3.5 Å about an O, so its forms lie at different places. At +1 it's a hydroxyl. At −1 it was searched as H⁻ on metal, and separately as a hydroxyl beside two electrons that metals trap within 4.2 Å of the H, and a level takes the lower of those in each method unless it says otherwise. That second search mostly began by drawing two metals together as the O between them made way. It had no learned potential, hops or settling, so how fast its form arises is unknown, and charge 0 wasn't started from it. A formation energy has the Fermi level at the conduction edge, counts O from ½O₂ and H from ½H₂ at rest, and has Kumagai and Oba's correction for a charge's images. A level (q/q′) is the Fermi level at which those charges tie. Levels are counted from the same method's conduction edge in the perfect cell, with its atoms at rest, so a negative one is in the gap and a positive one in the band. A site that has no such form, as one that traps nothing, has no value. Two sites of a cell that give the same values, as where they lead to one form, count once. The methods share their sites, so they can agree on a difference that is only the sites' scatter, and the margin is only about one standard error of a difference. From each method's conduction edge, 29 levels lay on average 0.57 eV higher in r²SCAN than in the RPA with G₀W₀'s edge, and 0.40 higher in HSE06 (19 and 14% of G₀W₀'s gap). DD-PBE0's and HISS's differed from the RPA's by 2 and 5% of it (root mean squares), though their gaps are 17% wider. In a larger sample r²SCAN's offset from the RPA was about 60% greater in Ga₂O₃ than in In-rich films, and HSE06's 35% (from seven and eight levels), so both probably understate a fall in levels with Ga. Shallow forms may ionise in a larger cell, and are commonest in films with little Ga. We found no measured thermodynamic level or formation energy of this defect in an amorphous film, so those and their trends with composition are unchecked. r²SCAN and HSE06 make H a shallow donor in crystalline ZnO, In₂O₃ and β-Ga₂O₃, as H or muonium is observed to be, while DD-PBE0 and HISS put its (+1/−1) level 0.3 eV under β-Ga₂O₃'s conduction edge. In dense amorphous InGaZnO₄ each method makes the lowest H⁺ stabler than the lowest H⁻ up to the conduction edge, in all eight cells, and in HSE06 no neutral atom was stable at any of 58 sites, as measured carriers and muons imply. A hydroxyl beside two trapped electrons, which was searched after that check, is stabler than the cell's lowest H⁺ at the edge in one of them in DD-PBE0 and HISS, and in none in r²SCAN or HSE06. With no bar set, H⁻'s filled level there (at the 50 or so sites where it stood out from the valence band) was on average 27% shallower in HSE06 than a measured state that grows with H but may be OH's, and 3 to 6% deeper in HISS and DD-PBE0. Five of hydrogen's harmonic wavenumbers in crystalline ZnO and In₂O₃ were 5.3% from measured ones in r²SCAN (root mean square, with the stretches' anharmonicity taken out), which just misses our bar of 5%. HSE06's gap of amorphous InGaZnO₄ is 21% under measured ones, and DD-PBE0's and HISS's are 8 to 9% over."], "members": [{"member": "In:Ga:Zn = 1:0:2, cooled at 10 K/ps", "note": "Over 26 of 28 sites, with a standard error of about 0.03. At 2 of those 26 sites it rests on a form that is shallow in r²SCAN, with a filled level over the conduction edge or within 0.3 eV of it, and half or more of such forms ionised in a larger cell.", "r²SCAN": 1.29, "HSE06": 1.14, "DD-PBE0": 0.84, "HISS": 0.79, "HSE06, relaxed": 1.11}, {"member": "In:Ga:Zn = 1:1:4, cooled at 10 K/ps", "note": "Over 24 of 24 sites, with a standard error of about 0.03.", "r²SCAN": 0.99, "HSE06": 0.81, "DD-PBE0": 0.43, "HISS": 0.46, "HSE06, relaxed": 0.79}, {"member": "In:Ga:Zn = 0:1:2, cooled at 30 K/ps", "note": "Over 28 of 28 sites, with a standard error of about 0.03.", "r²SCAN": 0.65, "HSE06": 0.44, "DD-PBE0": -0.06, "HISS": 0.11, "HSE06, relaxed": 0.42}], "agreement": {"margin": 0.05, "all methods": {"on_each_member's_sign": {"agree": 2, "disagree": 1}, "on_each_pair's_order": {"agree": 3, "disagree": 0}}, "HSE06 against r²SCAN": {"on_each_member's_sign": {"agree": 3, "disagree": 0}, "on_each_pair's_order": {"agree": 3, "disagree": 0}, "mean_difference": -0.18, "mean_absolute_difference_as_percent_of_the_mean_size": 18.4, "mean_absolute_difference_in_changes_between_members_as_percent_of_their_mean_size": 9.4}, "DD-PBE0 against r²SCAN": {"on_each_member's_sign": {"agree": 2, "disagree": 1}, "on_each_pair's_order": {"agree": 3, "disagree": 0}, "mean_difference": -0.573, "mean_absolute_difference_as_percent_of_the_mean_size": 58.7, "mean_absolute_difference_in_changes_between_members_as_percent_of_their_mean_size": 40.6}, "HISS against r²SCAN": {"on_each_member's_sign": {"agree": 3, "disagree": 0}, "on_each_pair's_order": {"agree": 3, "disagree": 0}, "mean_difference": -0.523, "mean_absolute_difference_as_percent_of_the_mean_size": 53.6, "mean_absolute_difference_in_changes_between_members_as_percent_of_their_mean_size": 6.3}, "HSE06, relaxed against r²SCAN": {"on_each_member's_sign": {"agree": 3, "disagree": 0}, "on_each_pair's_order": {"agree": 3, "disagree": 0}, "mean_difference": -0.203, "mean_absolute_difference_as_percent_of_the_mean_size": 20.8, "mean_absolute_difference_in_changes_between_members_as_percent_of_their_mean_size": 7.8}}}, {"quantity": "the mean over sites of the formation energy at charge −1 with H⁻ alone, in eV", "methods_and_checks": ["Plane-wave PAW DFT, in periodic amorphous cells of about 72 metal atoms that a learned potential quenched and r²SCAN relaxed. r²SCAN found the structures, and the hybrids are single points there. DD-PBE0 has 1/ε∞ of exact exchange, and HISS is a double range-separated hybrid. \"HSE06, relaxed\" is no single point, but has each structure converged again in HSE06. At each charge DFT relaxed starting structures about the site, and for a full shell that stayed there a learned potential proposed more. The lowest form at the site was taken, which needn't be the lowest in the cell. Where hops were searched, it then settled, step by step, into any lower minimum that it reaches with its electrons kept, either over less than 0.2 eV or, if that minimum is no hop away, by a way no higher than its lowest hop. Values are for the settled form unless they say otherwise. H was searched throughout one sphere, of radius 3.5 Å about an O, so its forms lie at different places. At +1 it's a hydroxyl. At −1 it was searched as H⁻ on metal, and separately as a hydroxyl beside two electrons that metals trap within 4.2 Å of the H, and a level takes the lower of those in each method unless it says otherwise. That second search mostly began by drawing two metals together as the O between them made way. It had no learned potential, hops or settling, so how fast its form arises is unknown, and charge 0 wasn't started from it. A formation energy has the Fermi level at the conduction edge, counts O from ½O₂ and H from ½H₂ at rest, and has Kumagai and Oba's correction for a charge's images. A level (q/q′) is the Fermi level at which those charges tie. Levels are counted from the same method's conduction edge in the perfect cell, with its atoms at rest, so a negative one is in the gap and a positive one in the band. A site that has no such form, as one that traps nothing, has no value. Two sites of a cell that give the same values, as where they lead to one form, count once. The methods share their sites, so they can agree on a difference that is only the sites' scatter, and the margin is only about one standard error of a difference. From each method's conduction edge, 29 levels lay on average 0.57 eV higher in r²SCAN than in the RPA with G₀W₀'s edge, and 0.40 higher in HSE06 (19 and 14% of G₀W₀'s gap). DD-PBE0's and HISS's differed from the RPA's by 2 and 5% of it (root mean squares), though their gaps are 17% wider. In a larger sample r²SCAN's offset from the RPA was about 60% greater in Ga₂O₃ than in In-rich films, and HSE06's 35% (from seven and eight levels), so both probably understate a fall in levels with Ga. Shallow forms may ionise in a larger cell, and are commonest in films with little Ga. We found no measured thermodynamic level or formation energy of this defect in an amorphous film, so those and their trends with composition are unchecked. r²SCAN and HSE06 make H a shallow donor in crystalline ZnO, In₂O₃ and β-Ga₂O₃, as H or muonium is observed to be, while DD-PBE0 and HISS put its (+1/−1) level 0.3 eV under β-Ga₂O₃'s conduction edge. In dense amorphous InGaZnO₄ each method makes the lowest H⁺ stabler than the lowest H⁻ up to the conduction edge, in all eight cells, and in HSE06 no neutral atom was stable at any of 58 sites, as measured carriers and muons imply. A hydroxyl beside two trapped electrons, which was searched after that check, is stabler than the cell's lowest H⁺ at the edge in one of them in DD-PBE0 and HISS, and in none in r²SCAN or HSE06. With no bar set, H⁻'s filled level there (at the 50 or so sites where it stood out from the valence band) was on average 27% shallower in HSE06 than a measured state that grows with H but may be OH's, and 3 to 6% deeper in HISS and DD-PBE0. Five of hydrogen's harmonic wavenumbers in crystalline ZnO and In₂O₃ were 5.3% from measured ones in r²SCAN (root mean square, with the stretches' anharmonicity taken out), which just misses our bar of 5%. HSE06's gap of amorphous InGaZnO₄ is 21% under measured ones, and DD-PBE0's and HISS's are 8 to 9% over."], "members": [{"member": "In:Ga:Zn = 1:0:2, cooled at 10 K/ps", "note": "Over 26 of 28 sites, with a standard error of about 0.07. At 2 of those 26 sites it rests on a form that is shallow in r²SCAN, with a filled level over the conduction edge or within 0.3 eV of it, and half or more of such forms ionised in a larger cell.", "r²SCAN": 1.41, "HSE06": 1.26, "DD-PBE0": 0.95, "HISS": 0.83, "HSE06, relaxed": 1.23}, {"member": "In:Ga:Zn = 1:1:4, cooled at 10 K/ps", "note": "Over 24 of 24 sites, with a standard error of about 0.06.", "r²SCAN": 1.13, "HSE06": 0.97, "DD-PBE0": 0.57, "HISS": 0.59, "HSE06, relaxed": 0.94}, {"member": "In:Ga:Zn = 0:1:2, cooled at 30 K/ps", "note": "Over 28 of 28 sites, with a standard error of about 0.05.", "r²SCAN": 0.72, "HSE06": 0.54, "DD-PBE0": 0.03, "HISS": 0.2, "HSE06, relaxed": 0.52}], "agreement": {"margin": 0.11, "all methods": {"on_each_member's_sign": {"agree": 2, "disagree": 0, "too_close_to_tell": 1}, "on_each_pair's_order": {"agree": 3, "disagree": 0}}, "HSE06 against r²SCAN": {"on_each_member's_sign": {"agree": 3, "disagree": 0}, "on_each_pair's_order": {"agree": 3, "disagree": 0}, "mean_difference": -0.163, "mean_absolute_difference_as_percent_of_the_mean_size": 15.0, "mean_absolute_difference_in_changes_between_members_as_percent_of_their_mean_size": 4.3}, "DD-PBE0 against r²SCAN": {"on_each_member's_sign": {"agree": 2, "disagree": 0, "too_close_to_tell": 1}, "on_each_pair's_order": {"agree": 3, "disagree": 0}, "mean_difference": -0.57, "mean_absolute_difference_as_percent_of_the_mean_size": 52.5, "mean_absolute_difference_in_changes_between_members_as_percent_of_their_mean_size": 33.3}, "HISS against r²SCAN": {"on_each_member's_sign": {"agree": 3, "disagree": 0}, "on_each_pair's_order": {"agree": 3, "disagree": 0}, "mean_difference": -0.547, "mean_absolute_difference_as_percent_of_the_mean_size": 50.3, "mean_absolute_difference_in_changes_between_members_as_percent_of_their_mean_size": 8.7}, "HSE06, relaxed against r²SCAN": {"on_each_member's_sign": {"agree": 3, "disagree": 0}, "on_each_pair's_order": {"agree": 3, "disagree": 0}, "mean_difference": -0.19, "mean_absolute_difference_as_percent_of_the_mean_size": 17.5, "mean_absolute_difference_in_changes_between_members_as_percent_of_their_mean_size": 2.9}}}, {"quantity": "the mean over sites of the energy at charge −1 of the hydroxyl beside trapped electrons, over H⁻'s, in eV", "methods_and_checks": ["Plane-wave PAW DFT, in periodic amorphous cells of about 72 metal atoms that a learned potential quenched and r²SCAN relaxed. r²SCAN found the structures, and the hybrids are single points there. DD-PBE0 has 1/ε∞ of exact exchange, and HISS is a double range-separated hybrid. \"HSE06, relaxed\" is no single point, but has each structure converged again in HSE06. At each charge DFT relaxed starting structures about the site, and for a full shell that stayed there a learned potential proposed more. The lowest form at the site was taken, which needn't be the lowest in the cell. Where hops were searched, it then settled, step by step, into any lower minimum that it reaches with its electrons kept, either over less than 0.2 eV or, if that minimum is no hop away, by a way no higher than its lowest hop. Values are for the settled form unless they say otherwise. H was searched throughout one sphere, of radius 3.5 Å about an O, so its forms lie at different places. At +1 it's a hydroxyl. At −1 it was searched as H⁻ on metal, and separately as a hydroxyl beside two electrons that metals trap within 4.2 Å of the H, and a level takes the lower of those in each method unless it says otherwise. That second search mostly began by drawing two metals together as the O between them made way. It had no learned potential, hops or settling, so how fast its form arises is unknown, and charge 0 wasn't started from it. A formation energy has the Fermi level at the conduction edge, counts O from ½O₂ and H from ½H₂ at rest, and has Kumagai and Oba's correction for a charge's images. A level (q/q′) is the Fermi level at which those charges tie. Levels are counted from the same method's conduction edge in the perfect cell, with its atoms at rest, so a negative one is in the gap and a positive one in the band. A site that has no such form, as one that traps nothing, has no value. Two sites of a cell that give the same values, as where they lead to one form, count once. The methods share their sites, so they can agree on a difference that is only the sites' scatter, and the margin is only about one standard error of a difference. From each method's conduction edge, 29 levels lay on average 0.57 eV higher in r²SCAN than in the RPA with G₀W₀'s edge, and 0.40 higher in HSE06 (19 and 14% of G₀W₀'s gap). DD-PBE0's and HISS's differed from the RPA's by 2 and 5% of it (root mean squares), though their gaps are 17% wider. In a larger sample r²SCAN's offset from the RPA was about 60% greater in Ga₂O₃ than in In-rich films, and HSE06's 35% (from seven and eight levels), so both probably understate a fall in levels with Ga. Shallow forms may ionise in a larger cell, and are commonest in films with little Ga. We found no measured thermodynamic level or formation energy of this defect in an amorphous film, so those and their trends with composition are unchecked. r²SCAN and HSE06 make H a shallow donor in crystalline ZnO, In₂O₃ and β-Ga₂O₃, as H or muonium is observed to be, while DD-PBE0 and HISS put its (+1/−1) level 0.3 eV under β-Ga₂O₃'s conduction edge. In dense amorphous InGaZnO₄ each method makes the lowest H⁺ stabler than the lowest H⁻ up to the conduction edge, in all eight cells, and in HSE06 no neutral atom was stable at any of 58 sites, as measured carriers and muons imply. A hydroxyl beside two trapped electrons, which was searched after that check, is stabler than the cell's lowest H⁺ at the edge in one of them in DD-PBE0 and HISS, and in none in r²SCAN or HSE06. With no bar set, H⁻'s filled level there (at the 50 or so sites where it stood out from the valence band) was on average 27% shallower in HSE06 than a measured state that grows with H but may be OH's, and 3 to 6% deeper in HISS and DD-PBE0. Five of hydrogen's harmonic wavenumbers in crystalline ZnO and In₂O₃ were 5.3% from measured ones in r²SCAN (root mean square, with the stretches' anharmonicity taken out), which just misses our bar of 5%. HSE06's gap of amorphous InGaZnO₄ is 21% under measured ones, and DD-PBE0's and HISS's are 8 to 9% over."], "members": [{"member": "In:Ga:Zn = 1:0:2, cooled at 10 K/ps", "note": "Over 24 of 28 sites, with a standard error of about 0.10. At 19 of those 24 sites it rests on a form that is shallow in r²SCAN, with a filled level over the conduction edge or within 0.3 eV of it, and half or more of such forms ionised in a larger cell.", "r²SCAN": -0.29, "HSE06": -0.35, "DD-PBE0": -0.34, "HISS": -0.18, "HSE06, relaxed": -0.36}, {"member": "In:Ga:Zn = 1:1:4, cooled at 10 K/ps", "note": "Over 22 of 24 sites, with a standard error of about 0.08. At 15 of those 22 sites it rests on a form that is shallow in r²SCAN, with a filled level over the conduction edge or within 0.3 eV of it, and half or more of such forms ionised in a larger cell.", "r²SCAN": -0.37, "HSE06": -0.46, "DD-PBE0": -0.43, "HISS": -0.34, "HSE06, relaxed": -0.46}, {"member": "In:Ga:Zn = 0:1:2, cooled at 30 K/ps", "note": "Over 27 of 28 sites, with a standard error of about 0.05. At 6 of those 27 sites it rests on a form that is shallow in r²SCAN, with a filled level over the conduction edge or within 0.3 eV of it, and half or more of such forms ionised in a larger cell.", "r²SCAN": -0.14, "HSE06": -0.16, "DD-PBE0": -0.11, "HISS": -0.01, "HSE06, relaxed": -0.17}], "agreement": {"margin": 0.14, "all methods": {"on_each_member's_sign": {"agree": 2, "disagree": 0, "too_close_to_tell": 1}, "on_each_pair's_order": {"agree": 2, "disagree": 0, "too_close_to_tell": 1}}, "HSE06 against r²SCAN": {"on_each_member's_sign": {"agree": 2, "disagree": 0, "too_close_to_tell": 1}, "on_each_pair's_order": {"agree": 2, "disagree": 0, "too_close_to_tell": 1}, "mean_difference": -0.0567, "mean_absolute_difference_as_percent_of_the_mean_size": 21.2, "mean_absolute_difference_in_changes_between_members_as_percent_of_their_mean_size": 30.4}, "DD-PBE0 against r²SCAN": {"on_each_member's_sign": {"agree": 2, "disagree": 0, "too_close_to_tell": 1}, "on_each_pair's_order": {"agree": 2, "disagree": 0, "too_close_to_tell": 1}, "mean_difference": -0.0267, "mean_absolute_difference_as_percent_of_the_mean_size": 17.5, "mean_absolute_difference_in_changes_between_members_as_percent_of_their_mean_size": 39.1}, "HISS against r²SCAN": {"on_each_member's_sign": {"agree": 2, "disagree": 0, "too_close_to_tell": 1}, "on_each_pair's_order": {"agree": 2, "disagree": 0, "too_close_to_tell": 1}, "mean_difference": 0.09, "mean_absolute_difference_as_percent_of_the_mean_size": 33.7, "mean_absolute_difference_in_changes_between_members_as_percent_of_their_mean_size": 43.5}, "HSE06, relaxed against r²SCAN": {"on_each_member's_sign": {"agree": 2, "disagree": 0, "too_close_to_tell": 1}, "on_each_pair's_order": {"agree": 2, "disagree": 0, "too_close_to_tell": 1}, "mean_difference": -0.0633, "mean_absolute_difference_as_percent_of_the_mean_size": 23.8, "mean_absolute_difference_in_changes_between_members_as_percent_of_their_mean_size": 26.1}}}, {"quantity": "the mean over sites of the barrier of the lowest hop found at charge +1 (the proton moves to another O), in eV", "methods_and_checks": ["Plane-wave PAW DFT, in periodic amorphous cells of about 72 metal atoms that a learned potential quenched and r²SCAN relaxed. r²SCAN found the structures, and the hybrids are single points there. DD-PBE0 has 1/ε∞ of exact exchange, and HISS is a double range-separated hybrid. \"HSE06, relaxed\" is no single point, but has each structure converged again in HSE06. At each charge DFT relaxed starting structures about the site, and for a full shell that stayed there a learned potential proposed more. The lowest form at the site was taken, which needn't be the lowest in the cell. Where hops were searched, it then settled, step by step, into any lower minimum that it reaches with its electrons kept, either over less than 0.2 eV or, if that minimum is no hop away, by a way no higher than its lowest hop. Values are for the settled form unless they say otherwise. H was searched throughout one sphere, of radius 3.5 Å about an O, so its forms lie at different places. At +1 it's a hydroxyl. At −1 it was searched as H⁻ on metal, and separately as a hydroxyl beside two electrons that metals trap within 4.2 Å of the H, and a level takes the lower of those in each method unless it says otherwise. That second search mostly began by drawing two metals together as the O between them made way. It had no learned potential, hops or settling, so how fast its form arises is unknown, and charge 0 wasn't started from it. A hop moves an O or H by over 1.5 Å to another site, or changes what an H is bonded to. It keeps any trapped electrons at every minimum and saddle on its way, and in r²SCAN has a barrier back of at least 0.15 eV. Its barrier is r²SCAN's highest saddle over the start, with no zero-point energy or correction for images. Where it has several, those within 0.1 eV of that one were tested too, and some lower ones, as where its prefactor is large. Its rate adds the waiting time over any of them that lengthens the wait by a quarter or more in some method. An untested one may still be the slowest. A rate is along that one way, and counts no time in any minimum but the start. A hop's end may fall further. A single hop may be undone, so these aren't the activation energies of diffusion. A hop is a site's lowest of its sort in r²SCAN, even where the defect would sooner ionise. A site has no value where none of that sort was converged, and may have none where its search suggests a lower one, so those that have one needn't be typical. Nor has it one in a method in which the hop is shallow, with a filled level at its start or a counted saddle over the conduction edge or within 0.3 eV of it. Two sites of a cell that give the same values, as where they lead to one form, count once. The methods share their sites, so they can agree on a difference that is only the sites' scatter, and the margin is only about one standard error of a difference. Against the RPA at the same structures, 36 barriers of defects with H were on average 12% lower in r²SCAN, and 7 to 8% in HSE06 and DD-PBE0, while HISS's scattered by 12%. For 24 of bare vacancies, the root mean square difference was 5% in HSE06 and DD-PBE0, 10% in r²SCAN and 14% in HISS. Converged again in cells eight times as large, in r²SCAN at the lower cutoff, 61 barriers moved by 0.10 eV (root mean square; 12% of their mean), and most where the defect rearranges the film widely. Nine more had saddles whose filled level lay over r²SCAN's conduction edge or within 0.3 eV of it, and at least four of those ionised. Even with their electrons kept at the defect, the nine fell by 25% on average (17% in HSE06 at those structures), and two by over 75%. We found no measurement of single hops in a film, or of H⁻'s, so only H⁺'s long-range diffusion was tested. For H⁺ in crystalline In₂O₃, HSE06's diffusivity at 450 °C was 6 times the measured one, within our bar of 30 times, but its activation energy was 44% (0.21 eV) too high, which misses our bar of 25%. In amorphous InGaZnO₄, HSE06's diffusivity (a geometric mean of eight cells) was off from four measured ones by a factor of 12 (from the logarithms' root mean square), within the bar of 30, being about 12 times too low at 100 °C and 19 times too high at 400. Its activation energy was 54% (0.44 eV) over the slope through those four, which misses the bar of 25%, and the other methods' were 46 to 68% over. The search was widened after the first comparison, in which HSE06 had a factor of 14 and 61%. The four are from one study, by way of a later paper's figure, of films rich in H whose ratio we took to be 1:1:1, and don't lie on one line: deuterium's slope up to 200 °C is 0.89 eV, and H's from 300 °C is 1.29. In crystalline ZnO, where we set no bar as measured slopes disagree, HSE06's diffusivity at 300 °C was about 85 times two measured ones, which traps may lower. Models of films' anneals and transistors' drift that were built on like calculations have missed their tests against measurements."], "members": [{"member": "In:Ga:Zn = 1:0:2, cooled at 10 K/ps", "note": "Over 22 of 28 sites, with a standard error of about 0.05.", "r²SCAN": 0.72, "HSE06": 0.73, "DD-PBE0": 0.74, "HISS": 0.8, "HSE06, relaxed": 0.74}, {"member": "In:Ga:Zn = 1:1:4, cooled at 10 K/ps", "note": "Over 21 of 24 sites, with a standard error of about 0.05.", "r²SCAN": 0.59, "HSE06": 0.62, "DD-PBE0": 0.63, "HISS": 0.67, "HSE06, relaxed": 0.62}, {"member": "In:Ga:Zn = 0:1:2, cooled at 30 K/ps", "note": "Over 26 of 28 sites, with a standard error of about 0.04.", "r²SCAN": 0.58, "HSE06": 0.61, "DD-PBE0": 0.63, "HISS": 0.68, "HSE06, relaxed": 0.61}], "agreement": {"margin": 0.07, "all methods": {"on_each_member's_sign": {"agree": 3, "disagree": 0}, "on_each_pair's_order": {"agree": 2, "disagree": 0, "too_close_to_tell": 1}}, "HSE06 against r²SCAN": {"on_each_member's_sign": {"agree": 3, "disagree": 0}, "on_each_pair's_order": {"agree": 2, "disagree": 0, "too_close_to_tell": 1}, "mean_difference": 0.0233, "mean_absolute_difference_as_percent_of_the_mean_size": 3.7, "mean_absolute_difference_in_changes_between_members_as_percent_of_their_mean_size": 14.3}, "DD-PBE0 against r²SCAN": {"on_each_member's_sign": {"agree": 3, "disagree": 0}, "on_each_pair's_order": {"agree": 2, "disagree": 0, "too_close_to_tell": 1}, "mean_difference": 0.0367, "mean_absolute_difference_as_percent_of_the_mean_size": 5.8, "mean_absolute_difference_in_changes_between_members_as_percent_of_their_mean_size": 21.4}, "HISS against r²SCAN": {"on_each_member's_sign": {"agree": 3, "disagree": 0}, "on_each_pair's_order": {"agree": 2, "disagree": 0, "too_close_to_tell": 1}, "mean_difference": 0.0867, "mean_absolute_difference_as_percent_of_the_mean_size": 13.8, "mean_absolute_difference_in_changes_between_members_as_percent_of_their_mean_size": 14.3}, "HSE06, relaxed against r²SCAN": {"on_each_member's_sign": {"agree": 3, "disagree": 0}, "on_each_pair's_order": {"agree": 2, "disagree": 0, "too_close_to_tell": 1}, "mean_difference": 0.0267, "mean_absolute_difference_as_percent_of_the_mean_size": 4.2, "mean_absolute_difference_in_changes_between_members_as_percent_of_their_mean_size": 7.1}}}, {"quantity": "the mean over sites of log10 of the rate per second of the lowest hop found at charge +1 (the proton moves to another O), at 400 °C", "methods_and_checks": ["Plane-wave PAW DFT, in periodic amorphous cells of about 72 metal atoms that a learned potential quenched and r²SCAN relaxed. r²SCAN found the structures, and the hybrids are single points there. DD-PBE0 has 1/ε∞ of exact exchange, and HISS is a double range-separated hybrid. \"HSE06, relaxed\" is no single point, but has each structure converged again in HSE06. At each charge DFT relaxed starting structures about the site, and for a full shell that stayed there a learned potential proposed more. The lowest form at the site was taken, which needn't be the lowest in the cell. Where hops were searched, it then settled, step by step, into any lower minimum that it reaches with its electrons kept, either over less than 0.2 eV or, if that minimum is no hop away, by a way no higher than its lowest hop. Values are for the settled form unless they say otherwise. H was searched throughout one sphere, of radius 3.5 Å about an O, so its forms lie at different places. At +1 it's a hydroxyl. At −1 it was searched as H⁻ on metal, and separately as a hydroxyl beside two electrons that metals trap within 4.2 Å of the H, and a level takes the lower of those in each method unless it says otherwise. That second search mostly began by drawing two metals together as the O between them made way. It had no learned potential, hops or settling, so how fast its form arises is unknown, and charge 0 wasn't started from it. A hop moves an O or H by over 1.5 Å to another site, or changes what an H is bonded to. It keeps any trapped electrons at every minimum and saddle on its way, and in r²SCAN has a barrier back of at least 0.15 eV. Its barrier is r²SCAN's highest saddle over the start, with no zero-point energy or correction for images. Where it has several, those within 0.1 eV of that one were tested too, and some lower ones, as where its prefactor is large. Its rate adds the waiting time over any of them that lengthens the wait by a quarter or more in some method. An untested one may still be the slowest. A rate is along that one way, and counts no time in any minimum but the start. A hop's end may fall further. A single hop may be undone, so these aren't the activation energies of diffusion. A hop is a site's lowest of its sort in r²SCAN, even where the defect would sooner ionise. A site has no value where none of that sort was converged, and may have none where its search suggests a lower one, so those that have one needn't be typical. Nor has it one in a method in which the hop is shallow, with a filled level at its start or a counted saddle over the conduction edge or within 0.3 eV of it. Rates are from harmonic transition-state theory with quantum modes and no thermal expansion, times Skodje and Truhlar's tunnelling factor for a parabolic barrier. A prefactor is one saddle's rate divided by exp(−barrier/kT), so it includes the zero-point energy, which the barrier leaves out. Every method's rate has r²SCAN's prefactor, in which any other mode within 15 cm⁻¹ of zero counts as 15. Two sites of a cell that give the same values, as where they lead to one form, count once. The methods share their sites, so they can agree on a difference that is only the sites' scatter, and the margin is only about one standard error of a difference. Against the RPA at the same structures, 36 barriers of defects with H were on average 12% lower in r²SCAN, and 7 to 8% in HSE06 and DD-PBE0, while HISS's scattered by 12%. For 24 of bare vacancies, the root mean square difference was 5% in HSE06 and DD-PBE0, 10% in r²SCAN and 14% in HISS. Converged again in cells eight times as large, in r²SCAN at the lower cutoff, 61 barriers moved by 0.10 eV (root mean square; 12% of their mean), and most where the defect rearranges the film widely. Nine more had saddles whose filled level lay over r²SCAN's conduction edge or within 0.3 eV of it, and at least four of those ionised. Even with their electrons kept at the defect, the nine fell by 25% on average (17% in HSE06 at those structures), and two by over 75%. We found no measurement of single hops in a film, or of H⁻'s, so only H⁺'s long-range diffusion was tested. For H⁺ in crystalline In₂O₃, HSE06's diffusivity at 450 °C was 6 times the measured one, within our bar of 30 times, but its activation energy was 44% (0.21 eV) too high, which misses our bar of 25%. In amorphous InGaZnO₄, HSE06's diffusivity (a geometric mean of eight cells) was off from four measured ones by a factor of 12 (from the logarithms' root mean square), within the bar of 30, being about 12 times too low at 100 °C and 19 times too high at 400. Its activation energy was 54% (0.44 eV) over the slope through those four, which misses the bar of 25%, and the other methods' were 46 to 68% over. The search was widened after the first comparison, in which HSE06 had a factor of 14 and 61%. The four are from one study, by way of a later paper's figure, of films rich in H whose ratio we took to be 1:1:1, and don't lie on one line: deuterium's slope up to 200 °C is 0.89 eV, and H's from 300 °C is 1.29. In crystalline ZnO, where we set no bar as measured slopes disagree, HSE06's diffusivity at 300 °C was about 85 times two measured ones, which traps may lower. Models of films' anneals and transistors' drift that were built on like calculations have missed their tests against measurements."], "members": [{"member": "In:Ga:Zn = 1:0:2, cooled at 10 K/ps", "note": "Over 21 of 28 sites, with a standard error of about 0.42.", "r²SCAN": 8.3, "HSE06": 8.2, "DD-PBE0": 8.2, "HISS": 7.8, "HSE06, relaxed": 8.2}, {"member": "In:Ga:Zn = 1:1:4, cooled at 10 K/ps", "note": "Over 20 of 24 sites, with a standard error of about 0.38.", "r²SCAN": 9.2, "HSE06": 9.0, "DD-PBE0": 8.9, "HISS": 8.6, "HSE06, relaxed": 9.0}, {"member": "In:Ga:Zn = 0:1:2, cooled at 30 K/ps", "note": "Over 25 of 28 sites, with a standard error of about 0.32.", "r²SCAN": 9.4, "HSE06": 9.2, "DD-PBE0": 9.0, "HISS": 8.7, "HSE06, relaxed": 9.2}], "agreement": {"margin": 0.59, "all methods": {"on_each_member's_sign": {"agree": 3, "disagree": 0}, "on_each_pair's_order": {"agree": 2, "disagree": 0, "too_close_to_tell": 1}}, "HSE06 against r²SCAN": {"on_each_member's_sign": {"agree": 3, "disagree": 0}, "on_each_pair's_order": {"agree": 2, "disagree": 0, "too_close_to_tell": 1}, "mean_difference": -0.167, "mean_absolute_difference_as_percent_of_the_mean_size": 1.9, "mean_absolute_difference_in_changes_between_members_as_percent_of_their_mean_size": 9.1}, "DD-PBE0 against r²SCAN": {"on_each_member's_sign": {"agree": 3, "disagree": 0}, "on_each_pair's_order": {"agree": 2, "disagree": 0, "too_close_to_tell": 1}, "mean_difference": -0.267, "mean_absolute_difference_as_percent_of_the_mean_size": 3.0, "mean_absolute_difference_in_changes_between_members_as_percent_of_their_mean_size": 27.3}, "HISS against r²SCAN": {"on_each_member's_sign": {"agree": 3, "disagree": 0}, "on_each_pair's_order": {"agree": 2, "disagree": 0, "too_close_to_tell": 1}, "mean_difference": -0.6, "mean_absolute_difference_as_percent_of_the_mean_size": 6.7, "mean_absolute_difference_in_changes_between_members_as_percent_of_their_mean_size": 18.2}, "HSE06, relaxed against r²SCAN": {"on_each_member's_sign": {"agree": 3, "disagree": 0}, "on_each_pair's_order": {"agree": 2, "disagree": 0, "too_close_to_tell": 1}, "mean_difference": -0.167, "mean_absolute_difference_as_percent_of_the_mean_size": 1.9, "mean_absolute_difference_in_changes_between_members_as_percent_of_their_mean_size": 9.1}}}, {"quantity": "the mean over sites of the barrier of the lowest hop found at charge −1 (H moves among the metals), in eV", "methods_and_checks": ["Plane-wave PAW DFT, in periodic amorphous cells of about 72 metal atoms that a learned potential quenched and r²SCAN relaxed. r²SCAN found the structures, and the hybrids are single points there. DD-PBE0 has 1/ε∞ of exact exchange, and HISS is a double range-separated hybrid. \"HSE06, relaxed\" is no single point, but has each structure converged again in HSE06. At each charge DFT relaxed starting structures about the site, and for a full shell that stayed there a learned potential proposed more. The lowest form at the site was taken, which needn't be the lowest in the cell. Where hops were searched, it then settled, step by step, into any lower minimum that it reaches with its electrons kept, either over less than 0.2 eV or, if that minimum is no hop away, by a way no higher than its lowest hop. Values are for the settled form unless they say otherwise. H was searched throughout one sphere, of radius 3.5 Å about an O, so its forms lie at different places. At +1 it's a hydroxyl. At −1 it was searched as H⁻ on metal, and separately as a hydroxyl beside two electrons that metals trap within 4.2 Å of the H, and a level takes the lower of those in each method unless it says otherwise. That second search mostly began by drawing two metals together as the O between them made way. It had no learned potential, hops or settling, so how fast its form arises is unknown, and charge 0 wasn't started from it. A hop moves an O or H by over 1.5 Å to another site, or changes what an H is bonded to. It keeps any trapped electrons at every minimum and saddle on its way, and in r²SCAN has a barrier back of at least 0.15 eV. Its barrier is r²SCAN's highest saddle over the start, with no zero-point energy or correction for images. Where it has several, those within 0.1 eV of that one were tested too, and some lower ones, as where its prefactor is large. Its rate adds the waiting time over any of them that lengthens the wait by a quarter or more in some method. An untested one may still be the slowest. A rate is along that one way, and counts no time in any minimum but the start. A hop's end may fall further. A single hop may be undone, so these aren't the activation energies of diffusion. A hop is a site's lowest of its sort in r²SCAN, even where the defect would sooner ionise. A site has no value where none of that sort was converged, and may have none where its search suggests a lower one, so those that have one needn't be typical. Nor has it one in a method in which the hop is shallow, with a filled level at its start or a counted saddle over the conduction edge or within 0.3 eV of it. Two sites of a cell that give the same values, as where they lead to one form, count once. The methods share their sites, so they can agree on a difference that is only the sites' scatter, and the margin is only about one standard error of a difference. Against the RPA at the same structures, 36 barriers of defects with H were on average 12% lower in r²SCAN, and 7 to 8% in HSE06 and DD-PBE0, while HISS's scattered by 12%. For 24 of bare vacancies, the root mean square difference was 5% in HSE06 and DD-PBE0, 10% in r²SCAN and 14% in HISS. Converged again in cells eight times as large, in r²SCAN at the lower cutoff, 61 barriers moved by 0.10 eV (root mean square; 12% of their mean), and most where the defect rearranges the film widely. Nine more had saddles whose filled level lay over r²SCAN's conduction edge or within 0.3 eV of it, and at least four of those ionised. Even with their electrons kept at the defect, the nine fell by 25% on average (17% in HSE06 at those structures), and two by over 75%. We found no measurement of single hops in a film, or of H⁻'s, so only H⁺'s long-range diffusion was tested. For H⁺ in crystalline In₂O₃, HSE06's diffusivity at 450 °C was 6 times the measured one, within our bar of 30 times, but its activation energy was 44% (0.21 eV) too high, which misses our bar of 25%. In amorphous InGaZnO₄, HSE06's diffusivity (a geometric mean of eight cells) was off from four measured ones by a factor of 12 (from the logarithms' root mean square), within the bar of 30, being about 12 times too low at 100 °C and 19 times too high at 400. Its activation energy was 54% (0.44 eV) over the slope through those four, which misses the bar of 25%, and the other methods' were 46 to 68% over. The search was widened after the first comparison, in which HSE06 had a factor of 14 and 61%. The four are from one study, by way of a later paper's figure, of films rich in H whose ratio we took to be 1:1:1, and don't lie on one line: deuterium's slope up to 200 °C is 0.89 eV, and H's from 300 °C is 1.29. In crystalline ZnO, where we set no bar as measured slopes disagree, HSE06's diffusivity at 300 °C was about 85 times two measured ones, which traps may lower. Models of films' anneals and transistors' drift that were built on like calculations have missed their tests against measurements."], "members": [{"member": "In:Ga:Zn = 1:0:2, cooled at 10 K/ps", "note": "Over 24 of 28 sites, with a standard error of about 0.07. In r²SCAN the defect would probably ionise first at 3 of them, and the hop is shallow at 8 of them, where a larger cell would probably lower its barrier.", "HSE06": 0.69, "DD-PBE0": 0.69, "HISS": 0.76, "HSE06, relaxed": 0.7}, {"member": "In:Ga:Zn = 1:1:4, cooled at 10 K/ps", "note": "Over 21 of 24 sites, with a standard error of about 0.07. In r²SCAN the defect would probably ionise first at 2 of them.", "r²SCAN": 0.69, "HSE06": 0.72, "DD-PBE0": 0.73, "HISS": 0.77, "HSE06, relaxed": 0.72}, {"member": "In:Ga:Zn = 0:1:2, cooled at 30 K/ps", "note": "Over 26 of 28 sites, with a standard error of about 0.06. In r²SCAN the defect would probably ionise first at 1 of them.", "r²SCAN": 0.76, "HSE06": 0.77, "DD-PBE0": 0.78, "HISS": 0.8, "HSE06, relaxed": 0.78}], "agreement": {"margin": 0.11, "all methods": {"on_each_member's_sign": {"agree": 3, "disagree": 0}, "on_each_pair's_order": {"agree": 0, "disagree": 0, "too_close_to_tell": 3}}, "DD-PBE0 against HSE06": {"on_each_member's_sign": {"agree": 3, "disagree": 0}, "on_each_pair's_order": {"agree": 0, "disagree": 0, "too_close_to_tell": 3}, "mean_difference": 0.00667, "mean_absolute_difference_as_percent_of_the_mean_size": 0.9, "mean_absolute_difference_in_changes_between_members_as_percent_of_their_mean_size": null}, "HISS against HSE06": {"on_each_member's_sign": {"agree": 3, "disagree": 0}, "on_each_pair's_order": {"agree": 0, "disagree": 0, "too_close_to_tell": 3}, "mean_difference": 0.05, "mean_absolute_difference_as_percent_of_the_mean_size": 6.9, "mean_absolute_difference_in_changes_between_members_as_percent_of_their_mean_size": null}, "HSE06, relaxed against HSE06": {"on_each_member's_sign": {"agree": 3, "disagree": 0}, "on_each_pair's_order": {"agree": 0, "disagree": 0, "too_close_to_tell": 3}, "mean_difference": 0.00667, "mean_absolute_difference_as_percent_of_the_mean_size": 0.9, "mean_absolute_difference_in_changes_between_members_as_percent_of_their_mean_size": null}, "r²SCAN against HSE06": {"on_each_member's_sign": {"agree": 2, "disagree": 0}, "on_each_pair's_order": {"agree": 0, "disagree": 0, "too_close_to_tell": 1}, "mean_difference": -0.02, "mean_absolute_difference_as_percent_of_the_mean_size": 2.7, "mean_absolute_difference_in_changes_between_members_as_percent_of_their_mean_size": null}}}, {"quantity": "the mean over sites of log10 of the rate per second of the lowest hop found at charge −1 (H moves among the metals), at 400 °C", "methods_and_checks": ["Plane-wave PAW DFT, in periodic amorphous cells of about 72 metal atoms that a learned potential quenched and r²SCAN relaxed. r²SCAN found the structures, and the hybrids are single points there. DD-PBE0 has 1/ε∞ of exact exchange, and HISS is a double range-separated hybrid. \"HSE06, relaxed\" is no single point, but has each structure converged again in HSE06. At each charge DFT relaxed starting structures about the site, and for a full shell that stayed there a learned potential proposed more. The lowest form at the site was taken, which needn't be the lowest in the cell. Where hops were searched, it then settled, step by step, into any lower minimum that it reaches with its electrons kept, either over less than 0.2 eV or, if that minimum is no hop away, by a way no higher than its lowest hop. Values are for the settled form unless they say otherwise. H was searched throughout one sphere, of radius 3.5 Å about an O, so its forms lie at different places. At +1 it's a hydroxyl. At −1 it was searched as H⁻ on metal, and separately as a hydroxyl beside two electrons that metals trap within 4.2 Å of the H, and a level takes the lower of those in each method unless it says otherwise. That second search mostly began by drawing two metals together as the O between them made way. It had no learned potential, hops or settling, so how fast its form arises is unknown, and charge 0 wasn't started from it. A hop moves an O or H by over 1.5 Å to another site, or changes what an H is bonded to. It keeps any trapped electrons at every minimum and saddle on its way, and in r²SCAN has a barrier back of at least 0.15 eV. Its barrier is r²SCAN's highest saddle over the start, with no zero-point energy or correction for images. Where it has several, those within 0.1 eV of that one were tested too, and some lower ones, as where its prefactor is large. Its rate adds the waiting time over any of them that lengthens the wait by a quarter or more in some method. An untested one may still be the slowest. A rate is along that one way, and counts no time in any minimum but the start. A hop's end may fall further. A single hop may be undone, so these aren't the activation energies of diffusion. A hop is a site's lowest of its sort in r²SCAN, even where the defect would sooner ionise. A site has no value where none of that sort was converged, and may have none where its search suggests a lower one, so those that have one needn't be typical. Nor has it one in a method in which the hop is shallow, with a filled level at its start or a counted saddle over the conduction edge or within 0.3 eV of it. Rates are from harmonic transition-state theory with quantum modes and no thermal expansion, times Skodje and Truhlar's tunnelling factor for a parabolic barrier. A prefactor is one saddle's rate divided by exp(−barrier/kT), so it includes the zero-point energy, which the barrier leaves out. Every method's rate has r²SCAN's prefactor, in which any other mode within 15 cm⁻¹ of zero counts as 15. Two sites of a cell that give the same values, as where they lead to one form, count once. The methods share their sites, so they can agree on a difference that is only the sites' scatter, and the margin is only about one standard error of a difference. Against the RPA at the same structures, 36 barriers of defects with H were on average 12% lower in r²SCAN, and 7 to 8% in HSE06 and DD-PBE0, while HISS's scattered by 12%. For 24 of bare vacancies, the root mean square difference was 5% in HSE06 and DD-PBE0, 10% in r²SCAN and 14% in HISS. Converged again in cells eight times as large, in r²SCAN at the lower cutoff, 61 barriers moved by 0.10 eV (root mean square; 12% of their mean), and most where the defect rearranges the film widely. Nine more had saddles whose filled level lay over r²SCAN's conduction edge or within 0.3 eV of it, and at least four of those ionised. Even with their electrons kept at the defect, the nine fell by 25% on average (17% in HSE06 at those structures), and two by over 75%. We found no measurement of single hops in a film, or of H⁻'s, so only H⁺'s long-range diffusion was tested. For H⁺ in crystalline In₂O₃, HSE06's diffusivity at 450 °C was 6 times the measured one, within our bar of 30 times, but its activation energy was 44% (0.21 eV) too high, which misses our bar of 25%. In amorphous InGaZnO₄, HSE06's diffusivity (a geometric mean of eight cells) was off from four measured ones by a factor of 12 (from the logarithms' root mean square), within the bar of 30, being about 12 times too low at 100 °C and 19 times too high at 400. Its activation energy was 54% (0.44 eV) over the slope through those four, which misses the bar of 25%, and the other methods' were 46 to 68% over. The search was widened after the first comparison, in which HSE06 had a factor of 14 and 61%. The four are from one study, by way of a later paper's figure, of films rich in H whose ratio we took to be 1:1:1, and don't lie on one line: deuterium's slope up to 200 °C is 0.89 eV, and H's from 300 °C is 1.29. In crystalline ZnO, where we set no bar as measured slopes disagree, HSE06's diffusivity at 300 °C was about 85 times two measured ones, which traps may lower. Models of films' anneals and transistors' drift that were built on like calculations have missed their tests against measurements."], "members": [{"member": "In:Ga:Zn = 1:0:2, cooled at 10 K/ps", "note": "Over 24 of 28 sites, with a standard error of about 0.49. In r²SCAN the defect would probably ionise first at 3 of them, and the hop is shallow at 8 of them, where a larger cell would probably lower its barrier.", "HSE06": 8.0, "DD-PBE0": 7.9, "HISS": 7.5, "HSE06, relaxed": 7.9}, {"member": "In:Ga:Zn = 1:1:4, cooled at 10 K/ps", "note": "Over 21 of 24 sites, with a standard error of about 0.47. In r²SCAN the defect would probably ionise first at 2 of them.", "r²SCAN": 7.8, "HSE06": 7.7, "DD-PBE0": 7.6, "HISS": 7.2, "HSE06, relaxed": 7.6}, {"member": "In:Ga:Zn = 0:1:2, cooled at 30 K/ps", "note": "Over 26 of 28 sites, with a standard error of about 0.39. In r²SCAN the defect would probably ionise first at 1 of them.", "r²SCAN": 7.5, "HSE06": 7.4, "DD-PBE0": 7.3, "HISS": 7.2, "HSE06, relaxed": 7.3}], "agreement": {"margin": 0.69, "all methods": {"on_each_member's_sign": {"agree": 3, "disagree": 0}, "on_each_pair's_order": {"agree": 0, "disagree": 0, "too_close_to_tell": 3}}, "DD-PBE0 against HSE06": {"on_each_member's_sign": {"agree": 3, "disagree": 0}, "on_each_pair's_order": {"agree": 0, "disagree": 0, "too_close_to_tell": 3}, "mean_difference": -0.1, "mean_absolute_difference_as_percent_of_the_mean_size": 1.3, "mean_absolute_difference_in_changes_between_members_as_percent_of_their_mean_size": null}, "HISS against HSE06": {"on_each_member's_sign": {"agree": 3, "disagree": 0}, "on_each_pair's_order": {"agree": 0, "disagree": 0, "too_close_to_tell": 3}, "mean_difference": -0.4, "mean_absolute_difference_as_percent_of_the_mean_size": 5.2, "mean_absolute_difference_in_changes_between_members_as_percent_of_their_mean_size": null}, "HSE06, relaxed against HSE06": {"on_each_member's_sign": {"agree": 3, "disagree": 0}, "on_each_pair's_order": {"agree": 0, "disagree": 0, "too_close_to_tell": 3}, "mean_difference": -0.1, "mean_absolute_difference_as_percent_of_the_mean_size": 1.3, "mean_absolute_difference_in_changes_between_members_as_percent_of_their_mean_size": null}, "r²SCAN against HSE06": {"on_each_member's_sign": {"agree": 2, "disagree": 0}, "on_each_pair's_order": {"agree": 0, "disagree": 0, "too_close_to_tell": 1}, "mean_difference": 0.1, "mean_absolute_difference_as_percent_of_the_mean_size": 1.3, "mean_absolute_difference_in_changes_between_members_as_percent_of_their_mean_size": null}}}, {"quantity": "the mean over sites of the barrier of the lowest hop found at charge −1 (from H on metal to a hydroxyl), in eV", "methods_and_checks": ["Plane-wave PAW DFT, in periodic amorphous cells of about 72 metal atoms that a learned potential quenched and r²SCAN relaxed. r²SCAN found the structures, and the hybrids are single points there. DD-PBE0 has 1/ε∞ of exact exchange, and HISS is a double range-separated hybrid. \"HSE06, relaxed\" is no single point, but has each structure converged again in HSE06. At each charge DFT relaxed starting structures about the site, and for a full shell that stayed there a learned potential proposed more. The lowest form at the site was taken, which needn't be the lowest in the cell. Where hops were searched, it then settled, step by step, into any lower minimum that it reaches with its electrons kept, either over less than 0.2 eV or, if that minimum is no hop away, by a way no higher than its lowest hop. Values are for the settled form unless they say otherwise. H was searched throughout one sphere, of radius 3.5 Å about an O, so its forms lie at different places. At +1 it's a hydroxyl. At −1 it was searched as H⁻ on metal, and separately as a hydroxyl beside two electrons that metals trap within 4.2 Å of the H, and a level takes the lower of those in each method unless it says otherwise. That second search mostly began by drawing two metals together as the O between them made way. It had no learned potential, hops or settling, so how fast its form arises is unknown, and charge 0 wasn't started from it. A hop moves an O or H by over 1.5 Å to another site, or changes what an H is bonded to. It keeps any trapped electrons at every minimum and saddle on its way, and in r²SCAN has a barrier back of at least 0.15 eV. Its barrier is r²SCAN's highest saddle over the start, with no zero-point energy or correction for images. Where it has several, those within 0.1 eV of that one were tested too, and some lower ones, as where its prefactor is large. Its rate adds the waiting time over any of them that lengthens the wait by a quarter or more in some method. An untested one may still be the slowest. A rate is along that one way, and counts no time in any minimum but the start. A hop's end may fall further. A single hop may be undone, so these aren't the activation energies of diffusion. A hop is a site's lowest of its sort in r²SCAN, even where the defect would sooner ionise. A site has no value where none of that sort was converged, and may have none where its search suggests a lower one, so those that have one needn't be typical. Nor has it one in a method in which the hop is shallow, with a filled level at its start or a counted saddle over the conduction edge or within 0.3 eV of it. Two sites of a cell that give the same values, as where they lead to one form, count once. The methods share their sites, so they can agree on a difference that is only the sites' scatter, and the margin is only about one standard error of a difference. Against the RPA at the same structures, 36 barriers of defects with H were on average 12% lower in r²SCAN, and 7 to 8% in HSE06 and DD-PBE0, while HISS's scattered by 12%. For 24 of bare vacancies, the root mean square difference was 5% in HSE06 and DD-PBE0, 10% in r²SCAN and 14% in HISS. Converged again in cells eight times as large, in r²SCAN at the lower cutoff, 61 barriers moved by 0.10 eV (root mean square; 12% of their mean), and most where the defect rearranges the film widely. Nine more had saddles whose filled level lay over r²SCAN's conduction edge or within 0.3 eV of it, and at least four of those ionised. Even with their electrons kept at the defect, the nine fell by 25% on average (17% in HSE06 at those structures), and two by over 75%. We found no measurement of single hops in a film, or of H⁻'s, so only H⁺'s long-range diffusion was tested. For H⁺ in crystalline In₂O₃, HSE06's diffusivity at 450 °C was 6 times the measured one, within our bar of 30 times, but its activation energy was 44% (0.21 eV) too high, which misses our bar of 25%. In amorphous InGaZnO₄, HSE06's diffusivity (a geometric mean of eight cells) was off from four measured ones by a factor of 12 (from the logarithms' root mean square), within the bar of 30, being about 12 times too low at 100 °C and 19 times too high at 400. Its activation energy was 54% (0.44 eV) over the slope through those four, which misses the bar of 25%, and the other methods' were 46 to 68% over. The search was widened after the first comparison, in which HSE06 had a factor of 14 and 61%. The four are from one study, by way of a later paper's figure, of films rich in H whose ratio we took to be 1:1:1, and don't lie on one line: deuterium's slope up to 200 °C is 0.89 eV, and H's from 300 °C is 1.29. In crystalline ZnO, where we set no bar as measured slopes disagree, HSE06's diffusivity at 300 °C was about 85 times two measured ones, which traps may lower. Models of films' anneals and transistors' drift that were built on like calculations have missed their tests against measurements."], "members": [{"member": "In:Ga:Zn = 1:0:2, cooled at 10 K/ps", "note": "Over 5 of 28 sites, with a standard error of about 0.06. In r²SCAN the hop is shallow at 5 of them, where a larger cell would probably lower its barrier.", "HSE06": 1.05, "DD-PBE0": 1.06, "HISS": 1.21}, {"member": "In:Ga:Zn = 1:1:4, cooled at 10 K/ps", "note": "Over 11 of 24 sites, with a standard error of about 0.07. In r²SCAN the defect would probably ionise first at 2 of them, and the hop is shallow at 7 of them, where a larger cell would probably lower its barrier.", "HSE06": 1.17, "DD-PBE0": 1.2, "HISS": 1.35, "HSE06, relaxed": 1.16}, {"member": "In:Ga:Zn = 0:1:2, cooled at 30 K/ps", "note": "Over 23 of 28 sites, with a standard error of about 0.08. In r²SCAN the defect would probably ionise first at 1 of them, and the hop is shallow at 6 of them, where a larger cell would probably lower its barrier.", "HSE06": 1.32, "DD-PBE0": 1.39, "HISS": 1.53, "HSE06, relaxed": 1.32}], "agreement": {"margin": 0.11, "all methods": {"on_each_member's_sign": {"agree": 3, "disagree": 0}, "on_each_pair's_order": {"agree": 3, "disagree": 0}}, "DD-PBE0 against HSE06": {"on_each_member's_sign": {"agree": 3, "disagree": 0}, "on_each_pair's_order": {"agree": 3, "disagree": 0}, "mean_difference": 0.0367, "mean_absolute_difference_as_percent_of_the_mean_size": 3.1, "mean_absolute_difference_in_changes_between_members_as_percent_of_their_mean_size": 22.2}, "HISS against HSE06": {"on_each_member's_sign": {"agree": 3, "disagree": 0}, "on_each_pair's_order": {"agree": 3, "disagree": 0}, "mean_difference": 0.183, "mean_absolute_difference_as_percent_of_the_mean_size": 15.5, "mean_absolute_difference_in_changes_between_members_as_percent_of_their_mean_size": 18.5}, "HSE06, relaxed against HSE06": {"on_each_member's_sign": {"agree": 2, "disagree": 0}, "on_each_pair's_order": {"agree": 1, "disagree": 0}, "mean_difference": -0.005, "mean_absolute_difference_as_percent_of_the_mean_size": 0.4, "mean_absolute_difference_in_changes_between_members_as_percent_of_their_mean_size": 6.7}}}, {"quantity": "the mean over sites of log10 of the rate per second of the lowest hop found at charge −1 (from H on metal to a hydroxyl), at 400 °C", "methods_and_checks": ["Plane-wave PAW DFT, in periodic amorphous cells of about 72 metal atoms that a learned potential quenched and r²SCAN relaxed. r²SCAN found the structures, and the hybrids are single points there. DD-PBE0 has 1/ε∞ of exact exchange, and HISS is a double range-separated hybrid. \"HSE06, relaxed\" is no single point, but has each structure converged again in HSE06. At each charge DFT relaxed starting structures about the site, and for a full shell that stayed there a learned potential proposed more. The lowest form at the site was taken, which needn't be the lowest in the cell. Where hops were searched, it then settled, step by step, into any lower minimum that it reaches with its electrons kept, either over less than 0.2 eV or, if that minimum is no hop away, by a way no higher than its lowest hop. Values are for the settled form unless they say otherwise. H was searched throughout one sphere, of radius 3.5 Å about an O, so its forms lie at different places. At +1 it's a hydroxyl. At −1 it was searched as H⁻ on metal, and separately as a hydroxyl beside two electrons that metals trap within 4.2 Å of the H, and a level takes the lower of those in each method unless it says otherwise. That second search mostly began by drawing two metals together as the O between them made way. It had no learned potential, hops or settling, so how fast its form arises is unknown, and charge 0 wasn't started from it. A hop moves an O or H by over 1.5 Å to another site, or changes what an H is bonded to. It keeps any trapped electrons at every minimum and saddle on its way, and in r²SCAN has a barrier back of at least 0.15 eV. Its barrier is r²SCAN's highest saddle over the start, with no zero-point energy or correction for images. Where it has several, those within 0.1 eV of that one were tested too, and some lower ones, as where its prefactor is large. Its rate adds the waiting time over any of them that lengthens the wait by a quarter or more in some method. An untested one may still be the slowest. A rate is along that one way, and counts no time in any minimum but the start. A hop's end may fall further. A single hop may be undone, so these aren't the activation energies of diffusion. A hop is a site's lowest of its sort in r²SCAN, even where the defect would sooner ionise. A site has no value where none of that sort was converged, and may have none where its search suggests a lower one, so those that have one needn't be typical. Nor has it one in a method in which the hop is shallow, with a filled level at its start or a counted saddle over the conduction edge or within 0.3 eV of it. Rates are from harmonic transition-state theory with quantum modes and no thermal expansion, times Skodje and Truhlar's tunnelling factor for a parabolic barrier. A prefactor is one saddle's rate divided by exp(−barrier/kT), so it includes the zero-point energy, which the barrier leaves out. Every method's rate has r²SCAN's prefactor, in which any other mode within 15 cm⁻¹ of zero counts as 15. Two sites of a cell that give the same values, as where they lead to one form, count once. The methods share their sites, so they can agree on a difference that is only the sites' scatter, and the margin is only about one standard error of a difference. Against the RPA at the same structures, 36 barriers of defects with H were on average 12% lower in r²SCAN, and 7 to 8% in HSE06 and DD-PBE0, while HISS's scattered by 12%. For 24 of bare vacancies, the root mean square difference was 5% in HSE06 and DD-PBE0, 10% in r²SCAN and 14% in HISS. Converged again in cells eight times as large, in r²SCAN at the lower cutoff, 61 barriers moved by 0.10 eV (root mean square; 12% of their mean), and most where the defect rearranges the film widely. Nine more had saddles whose filled level lay over r²SCAN's conduction edge or within 0.3 eV of it, and at least four of those ionised. Even with their electrons kept at the defect, the nine fell by 25% on average (17% in HSE06 at those structures), and two by over 75%. We found no measurement of single hops in a film, or of H⁻'s, so only H⁺'s long-range diffusion was tested. For H⁺ in crystalline In₂O₃, HSE06's diffusivity at 450 °C was 6 times the measured one, within our bar of 30 times, but its activation energy was 44% (0.21 eV) too high, which misses our bar of 25%. In amorphous InGaZnO₄, HSE06's diffusivity (a geometric mean of eight cells) was off from four measured ones by a factor of 12 (from the logarithms' root mean square), within the bar of 30, being about 12 times too low at 100 °C and 19 times too high at 400. Its activation energy was 54% (0.44 eV) over the slope through those four, which misses the bar of 25%, and the other methods' were 46 to 68% over. The search was widened after the first comparison, in which HSE06 had a factor of 14 and 61%. The four are from one study, by way of a later paper's figure, of films rich in H whose ratio we took to be 1:1:1, and don't lie on one line: deuterium's slope up to 200 °C is 0.89 eV, and H's from 300 °C is 1.29. In crystalline ZnO, where we set no bar as measured slopes disagree, HSE06's diffusivity at 300 °C was about 85 times two measured ones, which traps may lower. Models of films' anneals and transistors' drift that were built on like calculations have missed their tests against measurements."], "members": [{"member": "In:Ga:Zn = 1:0:2, cooled at 10 K/ps", "note": "Over 5 of 28 sites, with a standard error of about 0.33. In r²SCAN the hop is shallow at 5 of them, where a larger cell would probably lower its barrier.", "HSE06": 6.0, "DD-PBE0": 5.9, "HISS": 4.8}, {"member": "In:Ga:Zn = 1:1:4, cooled at 10 K/ps", "note": "Over 11 of 24 sites, with a standard error of about 0.52. In r²SCAN the defect would probably ionise first at 2 of them, and the hop is shallow at 7 of them, where a larger cell would probably lower its barrier.", "HSE06": 5.2, "DD-PBE0": 4.9, "HISS": 3.8, "HSE06, relaxed": 5.2}, {"member": "In:Ga:Zn = 0:1:2, cooled at 30 K/ps", "note": "Over 23 of 28 sites, with a standard error of about 0.53. In r²SCAN the defect would probably ionise first at 1 of them, and the hop is shallow at 6 of them, where a larger cell would probably lower its barrier.", "HSE06": 4.0, "DD-PBE0": 3.4, "HISS": 2.4, "HSE06, relaxed": 4.0}], "agreement": {"margin": 0.74, "all methods": {"on_each_member's_sign": {"agree": 3, "disagree": 0}, "on_each_pair's_order": {"agree": 3, "disagree": 0}}, "DD-PBE0 against HSE06": {"on_each_member's_sign": {"agree": 3, "disagree": 0}, "on_each_pair's_order": {"agree": 3, "disagree": 0}, "mean_difference": -0.333, "mean_absolute_difference_as_percent_of_the_mean_size": 6.6, "mean_absolute_difference_in_changes_between_members_as_percent_of_their_mean_size": 25.0}, "HISS against HSE06": {"on_each_member's_sign": {"agree": 3, "disagree": 0}, "on_each_pair's_order": {"agree": 3, "disagree": 0}, "mean_difference": -1.4, "mean_absolute_difference_as_percent_of_the_mean_size": 27.6, "mean_absolute_difference_in_changes_between_members_as_percent_of_their_mean_size": 20.0}, "HSE06, relaxed against HSE06": {"on_each_member's_sign": {"agree": 2, "disagree": 0}, "on_each_pair's_order": {"agree": 1, "disagree": 0}, "mean_difference": 0.0, "mean_absolute_difference_as_percent_of_the_mean_size": 0.0, "mean_absolute_difference_in_changes_between_members_as_percent_of_their_mean_size": 0.0}}}]}